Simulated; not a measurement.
{"series": "Quadrupole couplings: single H atoms in oxygen vacancies in amorphous In–Ga–Zn oxide (In:Ga:Zn = 2:1:1)", "what_changes": "the site", "about": "These values are gathered from the members' own records, and the series may have further members that aren't given here. A pair of members is compared in the methods that have both. The methods disagree on it if two put it in opposite orders, each by more than any stated margin, and it's otherwise too close to tell if one is within that margin. Signs are counted likewise. A percentage is null where the mean size is within the margin. Agreement between methods doesn't show that they're right.", "quantities": [{"quantity": "the size of ²H's C_Q at an H on metal at charge −1 (with two electrons trapped on metals), in MHz", "methods_and_checks": ["Plane-wave PAW DFT in VASP 6.6.1, with the potentials In_d, Ga_d_GW, Zn, O and H, at 450 eV, in a periodic amorphous cell of about 72 metal atoms, made self-consistent at the one k-point (¼, ¼, ¼). Each run begins with a rough one in PBEsol, which in a charged cell gives a BRMIX warning, as it starts from neutral atoms. Every run is a single point at a structure that r²SCAN relaxed in our DFT code, in a cell that a learned potential had quenched. A defect's structure is a minimum from a search about one site. It needn't be the lowest there, nor its charge the stable one. The cell has one defect for about 100 O, and a uniform background cancels any charge. Its O are matched to the perfect film's by the least movement, which also names any vacant site, and a distance from the defect is from the nearest of that site and its H. r²SCAN and LAK are meta-GGAs, and HSE06 is a screened hybrid. A quadrupole coupling, as NMR sees it, is C_Q = eQV_zz/h, where V_zz is the largest principal value in size of the electric field gradient at the nucleus, with the atoms at rest and no spin. η is that tensor's asymmetry, from 0 to 1, and near 1 the sign of C_Q means little. Q is 2.85783 for ²H, −25.58 for ¹⁷O, 772 for ¹¹⁵In, 107 for ⁷¹Ga and 122 for ⁶⁷Zn, in mb (Pyykkö, Mol. Phys. 116, 1328, 2018), the last good to 8%. The cores are frozen, so their polarisation is left out. The atoms described are any H, any hydroxyl's O, the nearest metal to any H on metal and, where electrons are trapped, the nearby metal or pair of metals whose spheres gain most s electrons in r²SCAN. Beside an H, those must also match the metals that hold the electrons in our DFT code. If that leaves no O or no metal, the most changed one is added, which is that within 4 Å whose 1s level the defect moves most, up or down. In, Ga and Zn count as bonded to O within 2.65, 2.35 and 2.5 Å, and to H within 2.45, 2.2 and 2.25, and H to O within 1.3. Against PySCF's r²SCAN with all electrons in 11 small molecules, the gradients at In, Ga and Zn were on average 10 to 12% too small with the usual potentials, and 2 to 4% with semicore ones, which free the next s and p shells. With either they were about 4% too small at O, and 3% too large at H. In four cells of amorphous InGaZnO₄, semicore potentials raised In's by 10%, Ga's by 9% and Zn's by 4%. No value here is corrected for that. In five defects' cells with the usual potentials, a cutoff of 600 eV or four k-points moved an element's in r²SCAN by under 1% on average. No larger cell was tried, and no second code has repeated a film. Against seven measured couplings of Zn, Ga and O in crystalline oxides and hydroxides, r²SCAN's median miss was 20%, which misses our bar of 15%, LAK's 20% and HSE06's 18%. r²SCAN's were 20 to 26% too small at three Ga, 43% at the one Zn, and up to 17% too large at three O. With semicore potentials, which we tried afterwards, its median miss was 18%. We found none at In or H, or in a film."], "members": [{"member": "cell 1, site 106, H 170 (In2)", "note": "Its form is shallow in r²SCAN, and may ionise in a larger cell. Its form lies over another that a wider search found at its site. Its form is of a sort that in HSE06 is almost never as stable as charge +1, except in Ga-rich films with no In.", "r²SCAN": 0.057, "LAK": 0.059, "HSE06": 0.059}, {"member": "cell 1, site 144, H 170 (In2Zn)", "note": "Its form is shallow in r²SCAN, and may ionise in a larger cell. Its form is of a sort that in HSE06 is almost never as stable as charge +1, except in Ga-rich films with no In.", "r²SCAN": 0.04, "LAK": 0.041, "HSE06": 0.042}, {"member": "cell 1, site 74, H 170 (InZn2)", "note": "Its form is shallow in r²SCAN, and may ionise in a larger cell. Its form leaves a lasting rearrangement of the film. Its form lies over another that a wider search found at its site. Its form is of a sort that in HSE06 is almost never as stable as charge +1, except in Ga-rich films with no In.", "r²SCAN": 0.047, "LAK": 0.048, "HSE06": 0.048}, {"member": "cell 2, site 107, H 170 (InZn)", "note": "Its form lies over another that a wider search found at its site. Its form is of a sort that in HSE06 is almost never as stable as charge +1, except in Ga-rich films with no In.", "r²SCAN": 0.063, "LAK": 0.064, "HSE06": 0.065}, {"member": "cell 2, site 107, from a later search, H 170 (In2Zn)", "note": "Its form is shallow in r²SCAN, and may ionise in a larger cell. Its form lies over another that a wider search found at its site. Its form is of a sort that in HSE06 is almost never as stable as charge +1, except in Ga-rich films with no In.", "r²SCAN": 0.059, "LAK": 0.061, "HSE06": 0.062}, {"member": "cell 2, site 152, H 170 (InGa)", "note": "Its form is shallow in r²SCAN, and may ionise in a larger cell. Its form leaves a lasting rearrangement of the film. Its form lies over another that a wider search found at its site. Its form is of a sort that in HSE06 is almost never as stable as charge +1, except in Ga-rich films with no In.", "r²SCAN": 0.044, "LAK": 0.046, "HSE06": 0.046}, {"member": "cell 2, site 152, from a later search, H 170 (Ga)", "note": "Its form is shallow in r²SCAN, and may ionise in a larger cell. Its form lies over another that a wider search found at its site. Its form is of a sort that in HSE06 is almost never as stable as charge +1, except in Ga-rich films with no In.", "r²SCAN": 0.081, "LAK": 0.085, "HSE06": 0.082}, {"member": "cell 2, site 155, H 170 (In)", "note": "Its form is shallow in r²SCAN, and may ionise in a larger cell. Its form lies over another that a wider search found at its site. Its form is of a sort that in HSE06 is almost never as stable as charge +1, except in Ga-rich films with no In.", "r²SCAN": 0.06, "LAK": 0.063, "HSE06": 0.061}, {"member": "cell 3, site 115, H 170 (InZn)", "note": "Its form is shallow in r²SCAN, and may ionise in a larger cell. Its form leaves a lasting rearrangement of the film. Its form is of a sort that in HSE06 is almost never as stable as charge +1, except in Ga-rich films with no In.", "r²SCAN": 0.053, "LAK": 0.055, "HSE06": 0.055}, {"member": "cell 3, site 140, H 170 (Ga)", "note": "Its form is shallow in r²SCAN, and may ionise in a larger cell. Its form lies over another that a wider search found at its site. Its form is of a sort that in HSE06 is almost never as stable as charge +1, except in Ga-rich films with no In. Its form relaxes to another structure in HSE06.", "r²SCAN": 0.08, "LAK": 0.083, "HSE06": 0.079}, {"member": "cell 3, site 140, from a later search, H 170 (InZn3)", "note": "Its form is shallow in r²SCAN, and may ionise in a larger cell. Its form is of a sort that in HSE06 is almost never as stable as charge +1, except in Ga-rich films with no In.", "r²SCAN": 0.025, "LAK": 0.026, "HSE06": 0.026}, {"member": "cell 3, site 146, H 170 (InGaZn)", "note": "Its form leaves a lasting rearrangement of the film. Its form lies over another that a wider search found at its site. Its form is of a sort that in HSE06 is almost never as stable as charge +1, except in Ga-rich films with no In.", "r²SCAN": 0.037, "LAK": 0.038, "HSE06": 0.039}, {"member": "cell 3, site 146, from a later search, H 170 (GaZn)", "note": "Its form is shallow in r²SCAN, and may ionise in a larger cell. Its form lies over another that a wider search found at its site. Its form is of a sort that in HSE06 is almost never as stable as charge +1, except in Ga-rich films with no In. Its form relaxes to another structure in HSE06.", "r²SCAN": 0.077, "LAK": 0.081, "HSE06": 0.08}, {"member": "cell 4, site 132, H 170 (InZn)", "note": "Its form is shallow in r²SCAN, and may ionise in a larger cell. Its form lies over another that a wider search found at its site. Its form is of a sort that in HSE06 is almost never as stable as charge +1, except in Ga-rich films with no In.", "r²SCAN": 0.093, "LAK": 0.095, "HSE06": 0.096}, {"member": "cell 4, site 132, from a later search, H 170 (InZn2)", "note": "Its form lies over another that a wider search found at its site. Its form is of a sort that in HSE06 is almost never as stable as charge +1, except in Ga-rich films with no In.", "r²SCAN": 0.029, "LAK": 0.03, "HSE06": 0.031}, {"member": "cell 4, site 151, H 170 (InZn2)", "note": "Its form is shallow in r²SCAN, and may ionise in a larger cell. Its form is of a sort that in HSE06 is almost never as stable as charge +1, except in Ga-rich films with no In.", "r²SCAN": 0.046, "LAK": 0.048, "HSE06": 0.047}, {"member": "cell 4, site 79, H 170 (InGa)", "note": "Its form is shallow in r²SCAN, and may ionise in a larger cell. Its form lies over another that a wider search found at its site. Its form is of a sort that in HSE06 is almost never as stable as charge +1, except in Ga-rich films with no In.", "r²SCAN": 0.082, "LAK": 0.085, "HSE06": 0.083}, {"member": "cell 4, site 79, from a later search, H 170 (InGa)", "note": "Its form is shallow in r²SCAN, and may ionise in a larger cell. Its form is of a sort that in HSE06 is almost never as stable as charge +1, except in Ga-rich films with no In.", "r²SCAN": 0.081, "LAK": 0.084, "HSE06": 0.082}, {"member": "cell 5, site 146, H 170 (InGa)", "note": "Its form is shallow in r²SCAN, and may ionise in a larger cell. Its form leaves a lasting rearrangement of the film. Its form lies over another that a wider search found at its site. Its form is of a sort that in HSE06 is almost never as stable as charge +1, except in Ga-rich films with no In.", "r²SCAN": 0.059, "LAK": 0.062, "HSE06": 0.061}, {"member": "cell 5, site 146, from a later search, H 170 (InZn)", "note": "Its form is shallow in r²SCAN, and may ionise in a larger cell. Its form is of a sort that in HSE06 is almost never as stable as charge +1, except in Ga-rich films with no In.", "r²SCAN": 0.044, "LAK": 0.045, "HSE06": 0.046}, {"member": "cell 5, site 77, H 170 (InZn)", "note": "Its form is shallow in r²SCAN, and may ionise in a larger cell. Its form lies over another that a wider search found at its site. Its form is of a sort that in HSE06 is almost never as stable as charge +1, except in Ga-rich films with no In.", "r²SCAN": 0.03, "LAK": 0.032, "HSE06": 0.032}, {"member": "cell 5, site 77, from a later search, H 170 (In2)", "note": "Its form lies over another that a wider search found at its site. Its form is of a sort that in HSE06 is almost never as stable as charge +1, except in Ga-rich films with no In.", "r²SCAN": 0.062, "LAK": 0.065, "HSE06": 0.064}, {"member": "cell 5, site 92, H 170 (In2)", "note": "Its form is shallow in r²SCAN, and may ionise in a larger cell. Its form leaves a lasting rearrangement of the film. Its form is of a sort that in HSE06 is almost never as stable as charge +1, except in Ga-rich films with no In.", "r²SCAN": 0.042, "LAK": 0.044, "HSE06": 0.043}, {"member": "cell 6, site 131, H 170 (In)", "note": "Its form is shallow in r²SCAN, and may ionise in a larger cell. Its form is of a sort that in HSE06 is almost never as stable as charge +1, except in Ga-rich films with no In.", "r²SCAN": 0.05, "LAK": 0.052, "HSE06": 0.052}, {"member": "cell 6, site 140, H 170 (InGaZn)", "note": "Its form is shallow in r²SCAN, and may ionise in a larger cell. Its form lies over another that a wider search found at its site. Its form is of a sort that in HSE06 is almost never as stable as charge +1, except in Ga-rich films with no In.", "r²SCAN": 0.069, "LAK": 0.071, "HSE06": 0.072}, {"member": "cell 6, site 140, from a later search, H 170 (Zn2)", "note": "Its form is of a sort that in HSE06 is almost never as stable as charge +1, except in Ga-rich films with no In.", "r²SCAN": 0.075, "LAK": 0.077, "HSE06": 0.078}, {"member": "cell 6, site 99, H 170 (In)", "note": "Its form is of a sort that in HSE06 is almost never as stable as charge +1, except in Ga-rich films with no In.", "r²SCAN": 0.057, "LAK": 0.059, "HSE06": 0.057}, {"member": "cell 7, site 149, H 170 (InZn)", "note": "Its form is shallow in r²SCAN, and may ionise in a larger cell. Its form lies over another that a wider search found at its site. Its form is of a sort that in HSE06 is almost never as stable as charge +1, except in Ga-rich films with no In.", "r²SCAN": 0.06, "LAK": 0.062, "HSE06": 0.062}, {"member": "cell 7, site 160, H 170 (Ga2)", "note": "Its form lies over another that a wider search found at its site. Its form is of a sort that in HSE06 is almost never as stable as charge +1, except in Ga-rich films with no In. Its form relaxes to another structure in HSE06.", "r²SCAN": 0.093, "LAK": 0.096, "HSE06": 0.096}, {"member": "cell 7, site 90, H 170 (InGa)", "note": "Its form is shallow in r²SCAN, and may ionise in a larger cell. Its form is of a sort that in HSE06 is almost never as stable as charge +1, except in Ga-rich films with no In.", "r²SCAN": 0.069, "LAK": 0.072, "HSE06": 0.072}, {"member": "cell 8, site 126, H 170 (Ga2)", "note": "Its form is shallow in r²SCAN, and may ionise in a larger cell. Its form lies over another that a wider search found at its site. Its form is of a sort that in HSE06 is almost never as stable as charge +1, except in Ga-rich films with no In.", "r²SCAN": 0.085, "LAK": 0.089, "HSE06": 0.087}, {"member": "cell 8, site 126, from a later search, H 170 (In2)", "note": "Its form is of a sort that in HSE06 is almost never as stable as charge +1, except in Ga-rich films with no In.", "r²SCAN": 0.061, "LAK": 0.064, "HSE06": 0.063}, {"member": "cell 8, site 147, H 170 (InZn)", "note": "Its form is shallow in r²SCAN, and may ionise in a larger cell. Its form lies over another that a wider search found at its site. Its form is of a sort that in HSE06 is almost never as stable as charge +1, except in Ga-rich films with no In.", "r²SCAN": 0.068, "LAK": 0.07, "HSE06": 0.071}, {"member": "cell 8, site 152, H 170 (In2)", "note": "Its form is shallow in r²SCAN, and may ionise in a larger cell. Its form is of a sort that in HSE06 is almost never as stable as charge +1, except in Ga-rich films with no In.", "r²SCAN": 0.038, "LAK": 0.039, "HSE06": 0.039}], "agreement": {"margin": 0.002, "all methods": {"on_each_member's_sign": {"agree": 34, "disagree": 0}, "on_each_pair's_order": {"agree": 508, "disagree": 0, "too_close_to_tell": 53}}, "LAK against r²SCAN": {"on_each_member's_sign": {"agree": 34, "disagree": 0}, "on_each_pair's_order": {"agree": 515, "disagree": 0, "too_close_to_tell": 46}, "mean_difference": 0.00221, "mean_absolute_difference_as_percent_of_the_mean_size": 3.7, "mean_absolute_difference_in_changes_between_members_as_percent_of_their_mean_size": 4.7}, "HSE06 against r²SCAN": {"on_each_member's_sign": {"agree": 34, "disagree": 0}, "on_each_pair's_order": {"agree": 511, "disagree": 0, "too_close_to_tell": 50}, "mean_difference": 0.00182, "mean_absolute_difference_as_percent_of_the_mean_size": 3.2, "mean_absolute_difference_in_changes_between_members_as_percent_of_their_mean_size": 4.7}}}, {"quantity": "the size of ²H's C_Q at an H on metal at charge +1, in MHz", "methods_and_checks": ["Plane-wave PAW DFT in VASP 6.6.1, with the potentials In_d, Ga_d_GW, Zn, O and H, at 450 eV, in a periodic amorphous cell of about 72 metal atoms, made self-consistent at the one k-point (¼, ¼, ¼). Each run begins with a rough one in PBEsol, which in a charged cell gives a BRMIX warning, as it starts from neutral atoms. Every run is a single point at a structure that r²SCAN relaxed in our DFT code, in a cell that a learned potential had quenched. A defect's structure is a minimum from a search about one site. It needn't be the lowest there, nor its charge the stable one. The cell has one defect for about 100 O, and a uniform background cancels any charge. Its O are matched to the perfect film's by the least movement, which also names any vacant site, and a distance from the defect is from the nearest of that site and its H. r²SCAN and LAK are meta-GGAs, and HSE06 is a screened hybrid. A quadrupole coupling, as NMR sees it, is C_Q = eQV_zz/h, where V_zz is the largest principal value in size of the electric field gradient at the nucleus, with the atoms at rest and no spin. η is that tensor's asymmetry, from 0 to 1, and near 1 the sign of C_Q means little. Q is 2.85783 for ²H, −25.58 for ¹⁷O, 772 for ¹¹⁵In, 107 for ⁷¹Ga and 122 for ⁶⁷Zn, in mb (Pyykkö, Mol. Phys. 116, 1328, 2018), the last good to 8%. The cores are frozen, so their polarisation is left out. The atoms described are any H, any hydroxyl's O, the nearest metal to any H on metal and, where electrons are trapped, the nearby metal or pair of metals whose spheres gain most s electrons in r²SCAN. Beside an H, those must also match the metals that hold the electrons in our DFT code. If that leaves no O or no metal, the most changed one is added, which is that within 4 Å whose 1s level the defect moves most, up or down. In, Ga and Zn count as bonded to O within 2.65, 2.35 and 2.5 Å, and to H within 2.45, 2.2 and 2.25, and H to O within 1.3. Against PySCF's r²SCAN with all electrons in 11 small molecules, the gradients at In, Ga and Zn were on average 10 to 12% too small with the usual potentials, and 2 to 4% with semicore ones, which free the next s and p shells. With either they were about 4% too small at O, and 3% too large at H. In four cells of amorphous InGaZnO₄, semicore potentials raised In's by 10%, Ga's by 9% and Zn's by 4%. No value here is corrected for that. In five defects' cells with the usual potentials, a cutoff of 600 eV or four k-points moved an element's in r²SCAN by under 1% on average. No larger cell was tried, and no second code has repeated a film. Against seven measured couplings of Zn, Ga and O in crystalline oxides and hydroxides, r²SCAN's median miss was 20%, which misses our bar of 15%, LAK's 20% and HSE06's 18%. r²SCAN's were 20 to 26% too small at three Ga, 43% at the one Zn, and up to 17% too large at three O. With semicore potentials, which we tried afterwards, its median miss was 18%. We found none at In or H, or in a film."], "members": [{"member": "cell 1, site 106, H 170 (In2)", "r²SCAN": 0.042, "LAK": 0.044, "HSE06": 0.043}, {"member": "cell 1, site 144, H 170 (In2Zn)", "r²SCAN": 0.035, "LAK": 0.036, "HSE06": 0.036}, {"member": "cell 1, site 74, H 170 (Zn2)", "r²SCAN": 0.04, "LAK": 0.041, "HSE06": 0.041}, {"member": "cell 2, site 107, H 170 (In3)", "note": "Its form leaves a lasting rearrangement of the film.", "r²SCAN": 0.034, "LAK": 0.036, "HSE06": 0.034}, {"member": "cell 2, site 152, H 170 (InGa)", "r²SCAN": 0.07, "LAK": 0.073, "HSE06": 0.072}, {"member": "cell 2, site 155, H 170 (In2Zn)", "r²SCAN": 0.023, "LAK": 0.024, "HSE06": 0.023}, {"member": "cell 3, site 115, H 170 (In2Zn)", "r²SCAN": 0.043, "LAK": 0.045, "HSE06": 0.045}, {"member": "cell 3, site 140, H 170 (GaZn)", "r²SCAN": 0.073, "LAK": 0.076, "HSE06": 0.075}, {"member": "cell 3, site 146, H 170 (InZn)", "note": "Its form leaves a lasting rearrangement of the film.", "r²SCAN": 0.057, "LAK": 0.059, "HSE06": 0.059}, {"member": "cell 4, site 132, H 170 (InZn)", "r²SCAN": 0.084, "LAK": 0.086, "HSE06": 0.087}, {"member": "cell 4, site 151, H 170 (GaZn)", "r²SCAN": 0.071, "LAK": 0.072, "HSE06": 0.074}, {"member": "cell 4, site 79, H 170 (In2)", "r²SCAN": 0.038, "LAK": 0.04, "HSE06": 0.039}, {"member": "cell 5, site 146, H 170 (InGaZn)", "r²SCAN": 0.07, "LAK": 0.073, "HSE06": 0.072}, {"member": "cell 5, site 77, H 170 (In2Zn)", "r²SCAN": 0.021, "LAK": 0.022, "HSE06": 0.022}, {"member": "cell 5, site 92, H 170 (InGa)", "r²SCAN": 0.051, "LAK": 0.053, "HSE06": 0.053}, {"member": "cell 6, site 131, H 170 (In2)", "r²SCAN": 0.059, "LAK": 0.061, "HSE06": 0.06}, {"member": "cell 6, site 140, H 170 (InGa)", "r²SCAN": 0.068, "LAK": 0.07, "HSE06": 0.069}, {"member": "cell 6, site 99, H 170 (In2)", "note": "Its form leaves a lasting rearrangement of the film.", "r²SCAN": 0.053, "LAK": 0.056, "HSE06": 0.055}, {"member": "cell 7, site 149, H 170 (In)", "note": "Its form leaves a lasting rearrangement of the film.", "r²SCAN": 0.043, "LAK": 0.045, "HSE06": 0.044}, {"member": "cell 7, site 160, H 170 (GaZn)", "r²SCAN": 0.057, "LAK": 0.059, "HSE06": 0.058}, {"member": "cell 7, site 90, H 170 (In)", "r²SCAN": 0.064, "LAK": 0.067, "HSE06": 0.065}, {"member": "cell 8, site 126, H 170 (InGa)", "r²SCAN": 0.073, "LAK": 0.076, "HSE06": 0.075}, {"member": "cell 8, site 147, H 170 (InGaZn)", "r²SCAN": 0.033, "LAK": 0.035, "HSE06": 0.035}, {"member": "cell 8, site 152, H 170 (InZn)", "r²SCAN": 0.043, "LAK": 0.045, "HSE06": 0.046}], "agreement": {"margin": 0.002, "all methods": {"on_each_member's_sign": {"agree": 24, "disagree": 0}, "on_each_pair's_order": {"agree": 251, "disagree": 0, "too_close_to_tell": 25}}, "LAK against r²SCAN": {"on_each_member's_sign": {"agree": 24, "disagree": 0}, "on_each_pair's_order": {"agree": 251, "disagree": 0, "too_close_to_tell": 25}, "mean_difference": 0.00204, "mean_absolute_difference_as_percent_of_the_mean_size": 3.9, "mean_absolute_difference_in_changes_between_members_as_percent_of_their_mean_size": 3.7}, "HSE06 against r²SCAN": {"on_each_member's_sign": {"agree": 24, "disagree": 0}, "on_each_pair's_order": {"agree": 252, "disagree": 0, "too_close_to_tell": 24}, "mean_difference": 0.00154, "mean_absolute_difference_as_percent_of_the_mean_size": 3.0, "mean_absolute_difference_in_changes_between_members_as_percent_of_their_mean_size": 4.5}}}, {"quantity": "the size of ¹¹⁵In's C_Q at a metal with a share of the trapped electrons at charge −1 (with two electrons trapped on metals), in MHz", "methods_and_checks": ["Plane-wave PAW DFT in VASP 6.6.1, with the potentials In_d, Ga_d_GW, Zn, O and H, at 450 eV, in a periodic amorphous cell of about 72 metal atoms, made self-consistent at the one k-point (¼, ¼, ¼). Each run begins with a rough one in PBEsol, which in a charged cell gives a BRMIX warning, as it starts from neutral atoms. Every run is a single point at a structure that r²SCAN relaxed in our DFT code, in a cell that a learned potential had quenched. A defect's structure is a minimum from a search about one site. It needn't be the lowest there, nor its charge the stable one. The cell has one defect for about 100 O, and a uniform background cancels any charge. Its O are matched to the perfect film's by the least movement, which also names any vacant site, and a distance from the defect is from the nearest of that site and its H. r²SCAN and LAK are meta-GGAs, and HSE06 is a screened hybrid. A quadrupole coupling, as NMR sees it, is C_Q = eQV_zz/h, where V_zz is the largest principal value in size of the electric field gradient at the nucleus, with the atoms at rest and no spin. η is that tensor's asymmetry, from 0 to 1, and near 1 the sign of C_Q means little. Q is 2.85783 for ²H, −25.58 for ¹⁷O, 772 for ¹¹⁵In, 107 for ⁷¹Ga and 122 for ⁶⁷Zn, in mb (Pyykkö, Mol. Phys. 116, 1328, 2018), the last good to 8%. The cores are frozen, so their polarisation is left out. The atoms described are any H, any hydroxyl's O, the nearest metal to any H on metal and, where electrons are trapped, the nearby metal or pair of metals whose spheres gain most s electrons in r²SCAN. Beside an H, those must also match the metals that hold the electrons in our DFT code. If that leaves no O or no metal, the most changed one is added, which is that within 4 Å whose 1s level the defect moves most, up or down. In, Ga and Zn count as bonded to O within 2.65, 2.35 and 2.5 Å, and to H within 2.45, 2.2 and 2.25, and H to O within 1.3. Against PySCF's r²SCAN with all electrons in 11 small molecules, the gradients at In, Ga and Zn were on average 10 to 12% too small with the usual potentials, and 2 to 4% with semicore ones, which free the next s and p shells. With either they were about 4% too small at O, and 3% too large at H. In four cells of amorphous InGaZnO₄, semicore potentials raised In's by 10%, Ga's by 9% and Zn's by 4%. No value here is corrected for that. In five defects' cells with the usual potentials, a cutoff of 600 eV or four k-points moved an element's in r²SCAN by under 1% on average. No larger cell was tried, and no second code has repeated a film. Against seven measured couplings of Zn, Ga and O in crystalline oxides and hydroxides, r²SCAN's median miss was 20%, which misses our bar of 15%, LAK's 20% and HSE06's 18%. r²SCAN's were 20 to 26% too small at three Ga, 43% at the one Zn, and up to 17% too large at three O. With semicore potentials, which we tried afterwards, its median miss was 18%. We found none at In or H, or in a film."], "members": [{"member": "cell 1, site 106, In 23 (3 O)", "note": "Its form is shallow in r²SCAN, and may ionise in a larger cell. Its form lies over another that a wider search found at its site. Its form is of a sort that in HSE06 is almost never as stable as charge +1, except in Ga-rich films with no In.", "r²SCAN": 287.0, "LAK": 287.0, "HSE06": 302.0}, {"member": "cell 1, site 144, In 3 (4 O)", "note": "Its form is shallow in r²SCAN, and may ionise in a larger cell. Its form is of a sort that in HSE06 is almost never as stable as charge +1, except in Ga-rich films with no In.", "r²SCAN": 368.0, "LAK": 371.0, "HSE06": 393.0}, {"member": "cell 1, site 144, In 32 (4 O)", "note": "Its form is shallow in r²SCAN, and may ionise in a larger cell. Its form is of a sort that in HSE06 is almost never as stable as charge +1, except in Ga-rich films with no In.", "r²SCAN": 335.0, "LAK": 346.0, "HSE06": 358.0}, {"member": "cell 1, site 74, In 12 (4 O)", "note": "Its form is shallow in r²SCAN, and may ionise in a larger cell. Its form leaves a lasting rearrangement of the film. Its form lies over another that a wider search found at its site. Its form is of a sort that in HSE06 is almost never as stable as charge +1, except in Ga-rich films with no In.", "r²SCAN": 375.0, "LAK": 377.0, "HSE06": 393.0}, {"member": "cell 2, site 107, In 5 (4 O)", "note": "Its form lies over another that a wider search found at its site. Its form is of a sort that in HSE06 is almost never as stable as charge +1, except in Ga-rich films with no In.", "r²SCAN": 205.0, "LAK": 220.0, "HSE06": 223.0}, {"member": "cell 2, site 107, from a later search, In 6 (4 O)", "note": "Its form is shallow in r²SCAN, and may ionise in a larger cell. Its form lies over another that a wider search found at its site. Its form is of a sort that in HSE06 is almost never as stable as charge +1, except in Ga-rich films with no In.", "r²SCAN": 185.0, "LAK": 205.0, "HSE06": 204.0}, {"member": "cell 2, site 152, In 28 (2 O)", "note": "Its form is shallow in r²SCAN, and may ionise in a larger cell. Its form leaves a lasting rearrangement of the film. Its form lies over another that a wider search found at its site. Its form is of a sort that in HSE06 is almost never as stable as charge +1, except in Ga-rich films with no In.", "r²SCAN": 292.0, "LAK": 292.0, "HSE06": 300.0}, {"member": "cell 2, site 152, from a later search, In 16 (3 O)", "note": "Its form is shallow in r²SCAN, and may ionise in a larger cell. Its form lies over another that a wider search found at its site. Its form is of a sort that in HSE06 is almost never as stable as charge +1, except in Ga-rich films with no In.", "r²SCAN": 287.0, "LAK": 293.0, "HSE06": 304.0}, {"member": "cell 2, site 155, In 15 (5 O)", "note": "Its form is shallow in r²SCAN, and may ionise in a larger cell. Its form lies over another that a wider search found at its site. Its form is of a sort that in HSE06 is almost never as stable as charge +1, except in Ga-rich films with no In.", "r²SCAN": 166.0, "LAK": 181.0, "HSE06": 182.0}, {"member": "cell 3, site 115, In 13 (4 O)", "note": "Its form is shallow in r²SCAN, and may ionise in a larger cell. Its form leaves a lasting rearrangement of the film. Its form is of a sort that in HSE06 is almost never as stable as charge +1, except in Ga-rich films with no In.", "r²SCAN": 222.0, "LAK": 231.0, "HSE06": 236.0}, {"member": "cell 3, site 115, In 3 (4 O)", "note": "Its form is shallow in r²SCAN, and may ionise in a larger cell. Its form leaves a lasting rearrangement of the film. Its form is of a sort that in HSE06 is almost never as stable as charge +1, except in Ga-rich films with no In.", "r²SCAN": 298.0, "LAK": 304.0, "HSE06": 314.0}, {"member": "cell 4, site 132, from a later search, In 10 (4 O)", "note": "Its form lies over another that a wider search found at its site. Its form is of a sort that in HSE06 is almost never as stable as charge +1, except in Ga-rich films with no In.", "r²SCAN": 244.0, "LAK": 258.0, "HSE06": 262.0}, {"member": "cell 4, site 79, In 12 (3 O and 1 H)", "note": "Its form is shallow in r²SCAN, and may ionise in a larger cell. Its form lies over another that a wider search found at its site. Its form is of a sort that in HSE06 is almost never as stable as charge +1, except in Ga-rich films with no In.", "r²SCAN": 253.0, "LAK": 263.0, "HSE06": 274.0}, {"member": "cell 4, site 79, In 29 (4 O)", "note": "Its form is shallow in r²SCAN, and may ionise in a larger cell. Its form lies over another that a wider search found at its site. Its form is of a sort that in HSE06 is almost never as stable as charge +1, except in Ga-rich films with no In.", "r²SCAN": 201.0, "LAK": 207.0, "HSE06": 215.0}, {"member": "cell 4, site 79, from a later search, In 12 (4 O and 1 H)", "note": "Its form is shallow in r²SCAN, and may ionise in a larger cell. Its form is of a sort that in HSE06 is almost never as stable as charge +1, except in Ga-rich films with no In.", "r²SCAN": 198.0, "LAK": 199.0, "HSE06": 213.0}, {"member": "cell 4, site 79, from a later search, In 29 (4 O)", "note": "Its form is shallow in r²SCAN, and may ionise in a larger cell. Its form is of a sort that in HSE06 is almost never as stable as charge +1, except in Ga-rich films with no In.", "r²SCAN": 245.0, "LAK": 250.0, "HSE06": 265.0}, {"member": "cell 5, site 146, In 11 (2 O and 1 H)", "note": "Its form is shallow in r²SCAN, and may ionise in a larger cell. Its form leaves a lasting rearrangement of the film. Its form lies over another that a wider search found at its site. Its form is of a sort that in HSE06 is almost never as stable as charge +1, except in Ga-rich films with no In.", "r²SCAN": 376.0, "LAK": 377.0, "HSE06": 391.0}, {"member": "cell 5, site 146, from a later search, In 11 (5 O)", "note": "Its form is shallow in r²SCAN, and may ionise in a larger cell. Its form is of a sort that in HSE06 is almost never as stable as charge +1, except in Ga-rich films with no In.", "r²SCAN": 204.0, "LAK": 209.0, "HSE06": 219.0}, {"member": "cell 5, site 77, In 13 (4 O)", "note": "Its form is shallow in r²SCAN, and may ionise in a larger cell. Its form lies over another that a wider search found at its site. Its form is of a sort that in HSE06 is almost never as stable as charge +1, except in Ga-rich films with no In.", "r²SCAN": 323.0, "LAK": 327.0, "HSE06": 342.0}, {"member": "cell 5, site 77, from a later search, In 13 (4 O and 1 H)", "note": "Its form lies over another that a wider search found at its site. Its form is of a sort that in HSE06 is almost never as stable as charge +1, except in Ga-rich films with no In.", "r²SCAN": 234.0, "LAK": 234.0, "HSE06": 248.0}, {"member": "cell 6, site 131, In 18 (5 O)", "note": "Its form is shallow in r²SCAN, and may ionise in a larger cell. Its form is of a sort that in HSE06 is almost never as stable as charge +1, except in Ga-rich films with no In.", "r²SCAN": 231.0, "LAK": 243.0, "HSE06": 245.0}, {"member": "cell 6, site 131, In 25 (4 O)", "note": "Its form is shallow in r²SCAN, and may ionise in a larger cell. Its form is of a sort that in HSE06 is almost never as stable as charge +1, except in Ga-rich films with no In.", "r²SCAN": 258.0, "LAK": 276.0, "HSE06": 276.0}, {"member": "cell 6, site 140, In 9 (3 O)", "note": "Its form is shallow in r²SCAN, and may ionise in a larger cell. Its form lies over another that a wider search found at its site. Its form is of a sort that in HSE06 is almost never as stable as charge +1, except in Ga-rich films with no In.", "r²SCAN": 267.0, "LAK": 276.0, "HSE06": 285.0}, {"member": "cell 6, site 140, from a later search, In 9 (3 O)", "note": "Its form is of a sort that in HSE06 is almost never as stable as charge +1, except in Ga-rich films with no In.", "r²SCAN": 188.0, "LAK": 194.0, "HSE06": 200.0}, {"member": "cell 6, site 99, In 33 (4 O)", "note": "Its form is of a sort that in HSE06 is almost never as stable as charge +1, except in Ga-rich films with no In.", "r²SCAN": 367.0, "LAK": 378.0, "HSE06": 391.0}, {"member": "cell 7, site 149, In 21 (3 O)", "note": "Its form is shallow in r²SCAN, and may ionise in a larger cell. Its form lies over another that a wider search found at its site. Its form is of a sort that in HSE06 is almost never as stable as charge +1, except in Ga-rich films with no In.", "r²SCAN": 293.0, "LAK": 282.0, "HSE06": 306.0}, {"member": "cell 7, site 160, In 19 (3 O)", "note": "Its form lies over another that a wider search found at its site. Its form is of a sort that in HSE06 is almost never as stable as charge +1, except in Ga-rich films with no In. Its form relaxes to another structure in HSE06.", "r²SCAN": 323.0, "LAK": 333.0, "HSE06": 348.0}, {"member": "cell 7, site 90, In 19 (3 O)", "note": "Its form is shallow in r²SCAN, and may ionise in a larger cell. Its form is of a sort that in HSE06 is almost never as stable as charge +1, except in Ga-rich films with no In.", "r²SCAN": 211.0, "LAK": 215.0, "HSE06": 223.0}, {"member": "cell 7, site 90, In 20 (4 O)", "note": "Its form is shallow in r²SCAN, and may ionise in a larger cell. Its form is of a sort that in HSE06 is almost never as stable as charge +1, except in Ga-rich films with no In.", "r²SCAN": 249.0, "LAK": 251.0, "HSE06": 264.0}, {"member": "cell 8, site 126, In 15 (5 O)", "note": "Its form is shallow in r²SCAN, and may ionise in a larger cell. Its form lies over another that a wider search found at its site. Its form is of a sort that in HSE06 is almost never as stable as charge +1, except in Ga-rich films with no In.", "r²SCAN": 209.0, "LAK": 223.0, "HSE06": 225.0}, {"member": "cell 8, site 126, In 35 (3 O)", "note": "Its form is shallow in r²SCAN, and may ionise in a larger cell. Its form lies over another that a wider search found at its site. Its form is of a sort that in HSE06 is almost never as stable as charge +1, except in Ga-rich films with no In.", "r²SCAN": 152.0, "LAK": 169.0, "HSE06": 170.0}, {"member": "cell 8, site 152, In 19 (5 O)", "note": "Its form is shallow in r²SCAN, and may ionise in a larger cell. Its form is of a sort that in HSE06 is almost never as stable as charge +1, except in Ga-rich films with no In.", "r²SCAN": 333.0, "LAK": 351.0, "HSE06": 353.0}, {"member": "cell 8, site 152, In 20 (4 O and 1 H)", "note": "Its form is shallow in r²SCAN, and may ionise in a larger cell. Its form is of a sort that in HSE06 is almost never as stable as charge +1, except in Ga-rich films with no In.", "r²SCAN": 263.0, "LAK": 284.0, "HSE06": 280.0}], "agreement": {"margin": 2.0, "all methods": {"on_each_member's_sign": {"agree": 33, "disagree": 0}, "on_each_pair's_order": {"agree": 497, "disagree": 12, "too_close_to_tell": 19}}, "LAK against r²SCAN": {"on_each_member's_sign": {"agree": 33, "disagree": 0}, "on_each_pair's_order": {"agree": 503, "disagree": 8, "too_close_to_tell": 17}, "mean_difference": 8.0, "mean_absolute_difference_as_percent_of_the_mean_size": 3.3, "mean_absolute_difference_in_changes_between_members_as_percent_of_their_mean_size": 11.1}, "HSE06 against r²SCAN": {"on_each_member's_sign": {"agree": 33, "disagree": 0}, "on_each_pair's_order": {"agree": 505, "disagree": 2, "too_close_to_tell": 21}, "mean_difference": 17.0, "mean_absolute_difference_as_percent_of_the_mean_size": 6.5, "mean_absolute_difference_in_changes_between_members_as_percent_of_their_mean_size": 5.9}}}, {"quantity": "the size of ¹¹⁵In's C_Q at the nearest metal to an H on metal at charge −1 (with two electrons trapped on metals), in MHz", "methods_and_checks": ["Plane-wave PAW DFT in VASP 6.6.1, with the potentials In_d, Ga_d_GW, Zn, O and H, at 450 eV, in a periodic amorphous cell of about 72 metal atoms, made self-consistent at the one k-point (¼, ¼, ¼). Each run begins with a rough one in PBEsol, which in a charged cell gives a BRMIX warning, as it starts from neutral atoms. Every run is a single point at a structure that r²SCAN relaxed in our DFT code, in a cell that a learned potential had quenched. A defect's structure is a minimum from a search about one site. It needn't be the lowest there, nor its charge the stable one. The cell has one defect for about 100 O, and a uniform background cancels any charge. Its O are matched to the perfect film's by the least movement, which also names any vacant site, and a distance from the defect is from the nearest of that site and its H. r²SCAN and LAK are meta-GGAs, and HSE06 is a screened hybrid. A quadrupole coupling, as NMR sees it, is C_Q = eQV_zz/h, where V_zz is the largest principal value in size of the electric field gradient at the nucleus, with the atoms at rest and no spin. η is that tensor's asymmetry, from 0 to 1, and near 1 the sign of C_Q means little. Q is 2.85783 for ²H, −25.58 for ¹⁷O, 772 for ¹¹⁵In, 107 for ⁷¹Ga and 122 for ⁶⁷Zn, in mb (Pyykkö, Mol. Phys. 116, 1328, 2018), the last good to 8%. The cores are frozen, so their polarisation is left out. The atoms described are any H, any hydroxyl's O, the nearest metal to any H on metal and, where electrons are trapped, the nearby metal or pair of metals whose spheres gain most s electrons in r²SCAN. Beside an H, those must also match the metals that hold the electrons in our DFT code. If that leaves no O or no metal, the most changed one is added, which is that within 4 Å whose 1s level the defect moves most, up or down. In, Ga and Zn count as bonded to O within 2.65, 2.35 and 2.5 Å, and to H within 2.45, 2.2 and 2.25, and H to O within 1.3. Against PySCF's r²SCAN with all electrons in 11 small molecules, the gradients at In, Ga and Zn were on average 10 to 12% too small with the usual potentials, and 2 to 4% with semicore ones, which free the next s and p shells. With either they were about 4% too small at O, and 3% too large at H. In four cells of amorphous InGaZnO₄, semicore potentials raised In's by 10%, Ga's by 9% and Zn's by 4%. No value here is corrected for that. In five defects' cells with the usual potentials, a cutoff of 600 eV or four k-points moved an element's in r²SCAN by under 1% on average. No larger cell was tried, and no second code has repeated a film. Against seven measured couplings of Zn, Ga and O in crystalline oxides and hydroxides, r²SCAN's median miss was 20%, which misses our bar of 15%, LAK's 20% and HSE06's 18%. r²SCAN's were 20 to 26% too small at three Ga, 43% at the one Zn, and up to 17% too large at three O. With semicore potentials, which we tried afterwards, its median miss was 18%. We found none at In or H, or in a film."], "members": [{"member": "cell 1, site 106, In 29 (4 O and 1 H)", "note": "Its form is shallow in r²SCAN, and may ionise in a larger cell. Its form lies over another that a wider search found at its site. Its form is of a sort that in HSE06 is almost never as stable as charge +1, except in Ga-rich films with no In.", "r²SCAN": 155.0, "LAK": 154.0, "HSE06": 165.0}, {"member": "cell 2, site 155, In 34 (4 O and 1 H)", "note": "Its form is shallow in r²SCAN, and may ionise in a larger cell. Its form lies over another that a wider search found at its site. Its form is of a sort that in HSE06 is almost never as stable as charge +1, except in Ga-rich films with no In.", "r²SCAN": 420.0, "LAK": 415.0, "HSE06": 439.0}, {"member": "cell 3, site 115, In 29 (4 O and 1 H)", "note": "Its form is shallow in r²SCAN, and may ionise in a larger cell. Its form leaves a lasting rearrangement of the film. Its form is of a sort that in HSE06 is almost never as stable as charge +1, except in Ga-rich films with no In.", "r²SCAN": 416.0, "LAK": 413.0, "HSE06": 439.0}, {"member": "cell 5, site 77, from a later search, In 26 (4 O and 1 H)", "note": "Its form lies over another that a wider search found at its site. Its form is of a sort that in HSE06 is almost never as stable as charge +1, except in Ga-rich films with no In.", "r²SCAN": 244.0, "LAK": 242.0, "HSE06": 258.0}, {"member": "cell 5, site 92, In 8 (5 O and 1 H)", "note": "Its form is shallow in r²SCAN, and may ionise in a larger cell. Its form leaves a lasting rearrangement of the film. Its form is of a sort that in HSE06 is almost never as stable as charge +1, except in Ga-rich films with no In.", "r²SCAN": 285.0, "LAK": 283.0, "HSE06": 294.0}, {"member": "cell 6, site 131, In 31 (5 O and 1 H)", "note": "Its form is shallow in r²SCAN, and may ionise in a larger cell. Its form is of a sort that in HSE06 is almost never as stable as charge +1, except in Ga-rich films with no In.", "r²SCAN": 361.0, "LAK": 358.0, "HSE06": 379.0}, {"member": "cell 6, site 99, In 8 (4 O and 1 H)", "note": "Its form is of a sort that in HSE06 is almost never as stable as charge +1, except in Ga-rich films with no In.", "r²SCAN": 398.0, "LAK": 393.0, "HSE06": 414.0}, {"member": "cell 8, site 126, from a later search, In 15 (5 O and 1 H)", "note": "Its form is of a sort that in HSE06 is almost never as stable as charge +1, except in Ga-rich films with no In.", "r²SCAN": 166.0, "LAK": 165.0, "HSE06": 172.0}, {"member": "cell 8, site 147, In 14 (4 O and 1 H)", "note": "Its form is shallow in r²SCAN, and may ionise in a larger cell. Its form lies over another that a wider search found at its site. Its form is of a sort that in HSE06 is almost never as stable as charge +1, except in Ga-rich films with no In.", "r²SCAN": 244.0, "LAK": 243.0, "HSE06": 255.0}, {"member": "cell 8, site 152, In 33 (5 O and 1 H)", "note": "Its form is shallow in r²SCAN, and may ionise in a larger cell. Its form is of a sort that in HSE06 is almost never as stable as charge +1, except in Ga-rich films with no In.", "r²SCAN": 211.0, "LAK": 210.0, "HSE06": 220.0}], "agreement": {"margin": 2.0, "all methods": {"on_each_member's_sign": {"agree": 10, "disagree": 0}, "on_each_pair's_order": {"agree": 43, "disagree": 0, "too_close_to_tell": 2}}, "LAK against r²SCAN": {"on_each_member's_sign": {"agree": 10, "disagree": 0}, "on_each_pair's_order": {"agree": 43, "disagree": 0, "too_close_to_tell": 2}, "mean_difference": -2.4, "mean_absolute_difference_as_percent_of_the_mean_size": 0.8, "mean_absolute_difference_in_changes_between_members_as_percent_of_their_mean_size": 1.5}, "HSE06 against r²SCAN": {"on_each_member's_sign": {"agree": 10, "disagree": 0}, "on_each_pair's_order": {"agree": 43, "disagree": 0, "too_close_to_tell": 2}, "mean_difference": 13.5, "mean_absolute_difference_as_percent_of_the_mean_size": 4.7, "mean_absolute_difference_in_changes_between_members_as_percent_of_their_mean_size": 5.3}}}, {"quantity": "the size of ¹¹⁵In's C_Q at the nearest metal to an H on metal at charge +1, in MHz", "methods_and_checks": ["Plane-wave PAW DFT in VASP 6.6.1, with the potentials In_d, Ga_d_GW, Zn, O and H, at 450 eV, in a periodic amorphous cell of about 72 metal atoms, made self-consistent at the one k-point (¼, ¼, ¼). Each run begins with a rough one in PBEsol, which in a charged cell gives a BRMIX warning, as it starts from neutral atoms. Every run is a single point at a structure that r²SCAN relaxed in our DFT code, in a cell that a learned potential had quenched. A defect's structure is a minimum from a search about one site. It needn't be the lowest there, nor its charge the stable one. The cell has one defect for about 100 O, and a uniform background cancels any charge. Its O are matched to the perfect film's by the least movement, which also names any vacant site, and a distance from the defect is from the nearest of that site and its H. r²SCAN and LAK are meta-GGAs, and HSE06 is a screened hybrid. A quadrupole coupling, as NMR sees it, is C_Q = eQV_zz/h, where V_zz is the largest principal value in size of the electric field gradient at the nucleus, with the atoms at rest and no spin. η is that tensor's asymmetry, from 0 to 1, and near 1 the sign of C_Q means little. Q is 2.85783 for ²H, −25.58 for ¹⁷O, 772 for ¹¹⁵In, 107 for ⁷¹Ga and 122 for ⁶⁷Zn, in mb (Pyykkö, Mol. Phys. 116, 1328, 2018), the last good to 8%. The cores are frozen, so their polarisation is left out. The atoms described are any H, any hydroxyl's O, the nearest metal to any H on metal and, where electrons are trapped, the nearby metal or pair of metals whose spheres gain most s electrons in r²SCAN. Beside an H, those must also match the metals that hold the electrons in our DFT code. If that leaves no O or no metal, the most changed one is added, which is that within 4 Å whose 1s level the defect moves most, up or down. In, Ga and Zn count as bonded to O within 2.65, 2.35 and 2.5 Å, and to H within 2.45, 2.2 and 2.25, and H to O within 1.3. Against PySCF's r²SCAN with all electrons in 11 small molecules, the gradients at In, Ga and Zn were on average 10 to 12% too small with the usual potentials, and 2 to 4% with semicore ones, which free the next s and p shells. With either they were about 4% too small at O, and 3% too large at H. In four cells of amorphous InGaZnO₄, semicore potentials raised In's by 10%, Ga's by 9% and Zn's by 4%. No value here is corrected for that. In five defects' cells with the usual potentials, a cutoff of 600 eV or four k-points moved an element's in r²SCAN by under 1% on average. No larger cell was tried, and no second code has repeated a film. Against seven measured couplings of Zn, Ga and O in crystalline oxides and hydroxides, r²SCAN's median miss was 20%, which misses our bar of 15%, LAK's 20% and HSE06's 18%. r²SCAN's were 20 to 26% too small at three Ga, 43% at the one Zn, and up to 17% too large at three O. With semicore potentials, which we tried afterwards, its median miss was 18%. We found none at In or H, or in a film."], "members": [{"member": "cell 1, site 106, In 29 (4 O and 1 H)", "r²SCAN": 136.0, "LAK": 134.0, "HSE06": 144.0}, {"member": "cell 2, site 107, In 31 (5 O and 1 H)", "note": "Its form leaves a lasting rearrangement of the film.", "r²SCAN": 283.0, "LAK": 282.0, "HSE06": 299.0}, {"member": "cell 2, site 155, In 34 (5 O and 1 H)", "r²SCAN": 148.0, "LAK": 147.0, "HSE06": 155.0}, {"member": "cell 4, site 79, In 12 (4 O and 1 H)", "r²SCAN": 363.0, "LAK": 359.0, "HSE06": 381.0}, {"member": "cell 6, site 131, In 25 (4 O and 1 H)", "r²SCAN": 366.0, "LAK": 363.0, "HSE06": 383.0}, {"member": "cell 6, site 99, In 33 (4 O and 1 H)", "note": "Its form leaves a lasting rearrangement of the film.", "r²SCAN": 166.0, "LAK": 165.0, "HSE06": 174.0}, {"member": "cell 7, site 149, In 21 (4 O and 1 H)", "note": "Its form leaves a lasting rearrangement of the film.", "r²SCAN": 240.0, "LAK": 240.0, "HSE06": 251.0}, {"member": "cell 7, site 90, In 9 (4 O and 1 H)", "r²SCAN": 406.0, "LAK": 398.0, "HSE06": 425.0}, {"member": "cell 8, site 152, In 20 (5 O and 1 H)", "r²SCAN": 111.0, "LAK": 110.0, "HSE06": 117.0}], "agreement": {"margin": 2.0, "all methods": {"on_each_member's_sign": {"agree": 9, "disagree": 0}, "on_each_pair's_order": {"agree": 35, "disagree": 0, "too_close_to_tell": 1}}, "LAK against r²SCAN": {"on_each_member's_sign": {"agree": 9, "disagree": 0}, "on_each_pair's_order": {"agree": 36, "disagree": 0}, "mean_difference": -2.33, "mean_absolute_difference_as_percent_of_the_mean_size": 0.9, "mean_absolute_difference_in_changes_between_members_as_percent_of_their_mean_size": 1.9}, "HSE06 against r²SCAN": {"on_each_member's_sign": {"agree": 9, "disagree": 0}, "on_each_pair's_order": {"agree": 35, "disagree": 0, "too_close_to_tell": 1}, "mean_difference": 12.2, "mean_absolute_difference_as_percent_of_the_mean_size": 5.0, "mean_absolute_difference_in_changes_between_members_as_percent_of_their_mean_size": 4.6}}}, {"quantity": "the size of ¹⁷O's C_Q at the most changed O within 4 Å at charge −1 (with two electrons trapped on metals), in MHz", "methods_and_checks": ["Plane-wave PAW DFT in VASP 6.6.1, with the potentials In_d, Ga_d_GW, Zn, O and H, at 450 eV, in a periodic amorphous cell of about 72 metal atoms, made self-consistent at the one k-point (¼, ¼, ¼). Each run begins with a rough one in PBEsol, which in a charged cell gives a BRMIX warning, as it starts from neutral atoms. Every run is a single point at a structure that r²SCAN relaxed in our DFT code, in a cell that a learned potential had quenched. A defect's structure is a minimum from a search about one site. It needn't be the lowest there, nor its charge the stable one. The cell has one defect for about 100 O, and a uniform background cancels any charge. Its O are matched to the perfect film's by the least movement, which also names any vacant site, and a distance from the defect is from the nearest of that site and its H. r²SCAN and LAK are meta-GGAs, and HSE06 is a screened hybrid. A quadrupole coupling, as NMR sees it, is C_Q = eQV_zz/h, where V_zz is the largest principal value in size of the electric field gradient at the nucleus, with the atoms at rest and no spin. η is that tensor's asymmetry, from 0 to 1, and near 1 the sign of C_Q means little. Q is 2.85783 for ²H, −25.58 for ¹⁷O, 772 for ¹¹⁵In, 107 for ⁷¹Ga and 122 for ⁶⁷Zn, in mb (Pyykkö, Mol. Phys. 116, 1328, 2018), the last good to 8%. The cores are frozen, so their polarisation is left out. The atoms described are any H, any hydroxyl's O, the nearest metal to any H on metal and, where electrons are trapped, the nearby metal or pair of metals whose spheres gain most s electrons in r²SCAN. Beside an H, those must also match the metals that hold the electrons in our DFT code. If that leaves no O or no metal, the most changed one is added, which is that within 4 Å whose 1s level the defect moves most, up or down. In, Ga and Zn count as bonded to O within 2.65, 2.35 and 2.5 Å, and to H within 2.45, 2.2 and 2.25, and H to O within 1.3. Against PySCF's r²SCAN with all electrons in 11 small molecules, the gradients at In, Ga and Zn were on average 10 to 12% too small with the usual potentials, and 2 to 4% with semicore ones, which free the next s and p shells. With either they were about 4% too small at O, and 3% too large at H. In four cells of amorphous InGaZnO₄, semicore potentials raised In's by 10%, Ga's by 9% and Zn's by 4%. No value here is corrected for that. In five defects' cells with the usual potentials, a cutoff of 600 eV or four k-points moved an element's in r²SCAN by under 1% on average. No larger cell was tried, and no second code has repeated a film. Against seven measured couplings of Zn, Ga and O in crystalline oxides and hydroxides, r²SCAN's median miss was 20%, which misses our bar of 15%, LAK's 20% and HSE06's 18%. r²SCAN's were 20 to 26% too small at three Ga, 43% at the one Zn, and up to 17% too large at three O. With semicore potentials, which we tried afterwards, its median miss was 18%. We found none at In or H, or in a film."], "members": [{"member": "cell 1, site 106, O 93 (In3Ga)", "note": "Its form is shallow in r²SCAN, and may ionise in a larger cell. Its form lies over another that a wider search found at its site. Its form is of a sort that in HSE06 is almost never as stable as charge +1, except in Ga-rich films with no In.", "r²SCAN": 3.49, "LAK": 3.4, "HSE06": 3.76}, {"member": "cell 1, site 144, O 127 (In2Ga)", "note": "Its form is shallow in r²SCAN, and may ionise in a larger cell. Its form is of a sort that in HSE06 is almost never as stable as charge +1, except in Ga-rich films with no In.", "r²SCAN": 4.18, "LAK": 3.89, "HSE06": 4.34}, {"member": "cell 1, site 74, O 109 (In2Ga)", "note": "Its form is shallow in r²SCAN, and may ionise in a larger cell. Its form leaves a lasting rearrangement of the film. Its form lies over another that a wider search found at its site. Its form is of a sort that in HSE06 is almost never as stable as charge +1, except in Ga-rich films with no In.", "r²SCAN": 6.13, "LAK": 5.73, "HSE06": 6.36}, {"member": "cell 2, site 107, O 167 (In3)", "note": "Its form lies over another that a wider search found at its site. Its form is of a sort that in HSE06 is almost never as stable as charge +1, except in Ga-rich films with no In.", "r²SCAN": 5.58, "LAK": 5.12, "HSE06": 5.92}, {"member": "cell 2, site 107, from a later search, O 118 (In3)", "note": "Its form is shallow in r²SCAN, and may ionise in a larger cell. Its form lies over another that a wider search found at its site. Its form is of a sort that in HSE06 is almost never as stable as charge +1, except in Ga-rich films with no In.", "r²SCAN": 5.48, "LAK": 5.17, "HSE06": 5.79}, {"member": "cell 2, site 152, O 114 (In3)", "note": "Its form is shallow in r²SCAN, and may ionise in a larger cell. Its form leaves a lasting rearrangement of the film. Its form lies over another that a wider search found at its site. Its form is of a sort that in HSE06 is almost never as stable as charge +1, except in Ga-rich films with no In.", "r²SCAN": 5.44, "LAK": 5.04, "HSE06": 5.76}, {"member": "cell 2, site 152, from a later search, O 128 (In2Ga)", "note": "Its form is shallow in r²SCAN, and may ionise in a larger cell. Its form lies over another that a wider search found at its site. Its form is of a sort that in HSE06 is almost never as stable as charge +1, except in Ga-rich films with no In.", "r²SCAN": 4.39, "LAK": 4.07, "HSE06": 4.68}, {"member": "cell 2, site 155, O 125 (In3Ga)", "note": "Its form is shallow in r²SCAN, and may ionise in a larger cell. Its form lies over another that a wider search found at its site. Its form is of a sort that in HSE06 is almost never as stable as charge +1, except in Ga-rich films with no In.", "r²SCAN": 2.33, "LAK": 2.21, "HSE06": 2.44}, {"member": "cell 3, site 115, O 87 (In2GaZn)", "note": "Its form is shallow in r²SCAN, and may ionise in a larger cell. Its form leaves a lasting rearrangement of the film. Its form is of a sort that in HSE06 is almost never as stable as charge +1, except in Ga-rich films with no In.", "r²SCAN": 3.76, "LAK": 3.58, "HSE06": 3.85}, {"member": "cell 3, site 140, O 143 (InZn3)", "note": "Its form is shallow in r²SCAN, and may ionise in a larger cell. Its form lies over another that a wider search found at its site. Its form is of a sort that in HSE06 is almost never as stable as charge +1, except in Ga-rich films with no In. Its form relaxes to another structure in HSE06.", "r²SCAN": 2.78, "LAK": 2.64, "HSE06": 2.73}, {"member": "cell 3, site 140, from a later search, O 109 (In3Zn)", "note": "Its form is shallow in r²SCAN, and may ionise in a larger cell. Its form is of a sort that in HSE06 is almost never as stable as charge +1, except in Ga-rich films with no In.", "r²SCAN": 1.06, "LAK": 1.05, "HSE06": 1.17}, {"member": "cell 3, site 146, O 102 (InGaZn)", "note": "Its form leaves a lasting rearrangement of the film. Its form lies over another that a wider search found at its site. Its form is of a sort that in HSE06 is almost never as stable as charge +1, except in Ga-rich films with no In.", "r²SCAN": 4.78, "LAK": 4.48, "HSE06": 4.94}, {"member": "cell 3, site 146, from a later search, O 102 (InGaZn)", "note": "Its form is shallow in r²SCAN, and may ionise in a larger cell. Its form lies over another that a wider search found at its site. Its form is of a sort that in HSE06 is almost never as stable as charge +1, except in Ga-rich films with no In. Its form relaxes to another structure in HSE06.", "r²SCAN": 4.2, "LAK": 4.03, "HSE06": 4.38}, {"member": "cell 4, site 132, O 168 (InGa2)", "note": "Its form is shallow in r²SCAN, and may ionise in a larger cell. Its form lies over another that a wider search found at its site. Its form is of a sort that in HSE06 is almost never as stable as charge +1, except in Ga-rich films with no In.", "r²SCAN": 4.27, "LAK": 4.05, "HSE06": 4.42}, {"member": "cell 4, site 132, from a later search, O 168 (Ga2Zn)", "note": "Its form lies over another that a wider search found at its site. Its form is of a sort that in HSE06 is almost never as stable as charge +1, except in Ga-rich films with no In.", "r²SCAN": 4.94, "LAK": 4.61, "HSE06": 5.15}, {"member": "cell 4, site 151, O 145 (In2Ga2)", "note": "Its form is shallow in r²SCAN, and may ionise in a larger cell. Its form is of a sort that in HSE06 is almost never as stable as charge +1, except in Ga-rich films with no In.", "r²SCAN": 3.1, "LAK": 2.95, "HSE06": 3.13}, {"member": "cell 4, site 79, O 98 (GaZn2)", "note": "Its form is shallow in r²SCAN, and may ionise in a larger cell. Its form lies over another that a wider search found at its site. Its form is of a sort that in HSE06 is almost never as stable as charge +1, except in Ga-rich films with no In.", "r²SCAN": 3.6, "LAK": 3.36, "HSE06": 3.74}, {"member": "cell 4, site 79, from a later search, O 90 (InGaZn)", "note": "Its form is shallow in r²SCAN, and may ionise in a larger cell. Its form is of a sort that in HSE06 is almost never as stable as charge +1, except in Ga-rich films with no In.", "r²SCAN": 4.37, "LAK": 4.18, "HSE06": 4.39}, {"member": "cell 5, site 146, O 143 (In2Ga)", "note": "Its form is shallow in r²SCAN, and may ionise in a larger cell. Its form leaves a lasting rearrangement of the film. Its form lies over another that a wider search found at its site. Its form is of a sort that in HSE06 is almost never as stable as charge +1, except in Ga-rich films with no In.", "r²SCAN": 5.97, "LAK": 5.6, "HSE06": 6.15}, {"member": "cell 5, site 146, from a later search, O 153 (InGaZn)", "note": "Its form is shallow in r²SCAN, and may ionise in a larger cell. Its form is of a sort that in HSE06 is almost never as stable as charge +1, except in Ga-rich films with no In.", "r²SCAN": 4.66, "LAK": 4.31, "HSE06": 4.87}, {"member": "cell 5, site 77, O 84 (In2Zn)", "note": "Its form is shallow in r²SCAN, and may ionise in a larger cell. Its form lies over another that a wider search found at its site. Its form is of a sort that in HSE06 is almost never as stable as charge +1, except in Ga-rich films with no In.", "r²SCAN": 5.37, "LAK": 4.99, "HSE06": 5.63}, {"member": "cell 5, site 77, from a later search, O 157 (In2Zn)", "note": "Its form lies over another that a wider search found at its site. Its form is of a sort that in HSE06 is almost never as stable as charge +1, except in Ga-rich films with no In.", "r²SCAN": 4.3, "LAK": 4.03, "HSE06": 4.52}, {"member": "cell 5, site 92, O 120 (In3)", "note": "Its form is shallow in r²SCAN, and may ionise in a larger cell. Its form leaves a lasting rearrangement of the film. Its form is of a sort that in HSE06 is almost never as stable as charge +1, except in Ga-rich films with no In.", "r²SCAN": 4.73, "LAK": 4.31, "HSE06": 5.01}, {"member": "cell 6, site 131, O 105 (In2Ga)", "note": "Its form is shallow in r²SCAN, and may ionise in a larger cell. Its form is of a sort that in HSE06 is almost never as stable as charge +1, except in Ga-rich films with no In.", "r²SCAN": 4.85, "LAK": 4.53, "HSE06": 5.11}, {"member": "cell 6, site 140, O 76 (In2Zn2)", "note": "Its form is shallow in r²SCAN, and may ionise in a larger cell. Its form lies over another that a wider search found at its site. Its form is of a sort that in HSE06 is almost never as stable as charge +1, except in Ga-rich films with no In.", "r²SCAN": 2.53, "LAK": 2.46, "HSE06": 2.64}, {"member": "cell 6, site 140, from a later search, O 159 (In2Zn)", "note": "Its form is of a sort that in HSE06 is almost never as stable as charge +1, except in Ga-rich films with no In.", "r²SCAN": 4.55, "LAK": 4.28, "HSE06": 4.73}, {"member": "cell 6, site 99, O 117 (In2Ga)", "note": "Its form is of a sort that in HSE06 is almost never as stable as charge +1, except in Ga-rich films with no In.", "r²SCAN": 4.01, "LAK": 3.84, "HSE06": 4.13}, {"member": "cell 7, site 149, O 160 (In2Zn2)", "note": "Its form is shallow in r²SCAN, and may ionise in a larger cell. Its form lies over another that a wider search found at its site. Its form is of a sort that in HSE06 is almost never as stable as charge +1, except in Ga-rich films with no In.", "r²SCAN": 1.59, "LAK": 1.57, "HSE06": 1.81}, {"member": "cell 7, site 160, O 143 (InGa2Zn)", "note": "Its form lies over another that a wider search found at its site. Its form is of a sort that in HSE06 is almost never as stable as charge +1, except in Ga-rich films with no In. Its form relaxes to another structure in HSE06.", "r²SCAN": 2.79, "LAK": 2.68, "HSE06": 2.95}, {"member": "cell 7, site 90, O 163 (In3Zn)", "note": "Its form is shallow in r²SCAN, and may ionise in a larger cell. Its form is of a sort that in HSE06 is almost never as stable as charge +1, except in Ga-rich films with no In.", "r²SCAN": 1.67, "LAK": 1.56, "HSE06": 1.77}, {"member": "cell 8, site 126, O 152 (InGaZn)", "note": "Its form is shallow in r²SCAN, and may ionise in a larger cell. Its form lies over another that a wider search found at its site. Its form is of a sort that in HSE06 is almost never as stable as charge +1, except in Ga-rich films with no In.", "r²SCAN": 3.53, "LAK": 3.27, "HSE06": 3.66}, {"member": "cell 8, site 126, from a later search, O 88 (InZn3)", "note": "Its form is of a sort that in HSE06 is almost never as stable as charge +1, except in Ga-rich films with no In.", "r²SCAN": 2.53, "LAK": 2.37, "HSE06": 2.59}, {"member": "cell 8, site 147, O 118 (In3)", "note": "Its form is shallow in r²SCAN, and may ionise in a larger cell. Its form lies over another that a wider search found at its site. Its form is of a sort that in HSE06 is almost never as stable as charge +1, except in Ga-rich films with no In.", "r²SCAN": 5.45, "LAK": 5.07, "HSE06": 5.71}, {"member": "cell 8, site 152, O 154 (In3Zn)", "note": "Its form is shallow in r²SCAN, and may ionise in a larger cell. Its form is of a sort that in HSE06 is almost never as stable as charge +1, except in Ga-rich films with no In.", "r²SCAN": 3.46, "LAK": 3.29, "HSE06": 3.62}], "agreement": {"margin": 0.02, "all methods": {"on_each_member's_sign": {"agree": 34, "disagree": 0}, "on_each_pair's_order": {"agree": 542, "disagree": 9, "too_close_to_tell": 10}}, "LAK against r²SCAN": {"on_each_member's_sign": {"agree": 34, "disagree": 0}, "on_each_pair's_order": {"agree": 546, "disagree": 3, "too_close_to_tell": 12}, "mean_difference": -0.24, "mean_absolute_difference_as_percent_of_the_mean_size": 6.0, "mean_absolute_difference_in_changes_between_members_as_percent_of_their_mean_size": 9.5}, "HSE06 against r²SCAN": {"on_each_member's_sign": {"agree": 34, "disagree": 0}, "on_each_pair's_order": {"agree": 549, "disagree": 5, "too_close_to_tell": 7}, "mean_difference": 0.176, "mean_absolute_difference_as_percent_of_the_mean_size": 4.5, "mean_absolute_difference_in_changes_between_members_as_percent_of_their_mean_size": 7.0}}}, {"quantity": "the size of ¹⁷O's C_Q at the most changed O within 4 Å at charge +1, in MHz", "methods_and_checks": ["Plane-wave PAW DFT in VASP 6.6.1, with the potentials In_d, Ga_d_GW, Zn, O and H, at 450 eV, in a periodic amorphous cell of about 72 metal atoms, made self-consistent at the one k-point (¼, ¼, ¼). Each run begins with a rough one in PBEsol, which in a charged cell gives a BRMIX warning, as it starts from neutral atoms. Every run is a single point at a structure that r²SCAN relaxed in our DFT code, in a cell that a learned potential had quenched. A defect's structure is a minimum from a search about one site. It needn't be the lowest there, nor its charge the stable one. The cell has one defect for about 100 O, and a uniform background cancels any charge. Its O are matched to the perfect film's by the least movement, which also names any vacant site, and a distance from the defect is from the nearest of that site and its H. r²SCAN and LAK are meta-GGAs, and HSE06 is a screened hybrid. A quadrupole coupling, as NMR sees it, is C_Q = eQV_zz/h, where V_zz is the largest principal value in size of the electric field gradient at the nucleus, with the atoms at rest and no spin. η is that tensor's asymmetry, from 0 to 1, and near 1 the sign of C_Q means little. Q is 2.85783 for ²H, −25.58 for ¹⁷O, 772 for ¹¹⁵In, 107 for ⁷¹Ga and 122 for ⁶⁷Zn, in mb (Pyykkö, Mol. Phys. 116, 1328, 2018), the last good to 8%. The cores are frozen, so their polarisation is left out. The atoms described are any H, any hydroxyl's O, the nearest metal to any H on metal and, where electrons are trapped, the nearby metal or pair of metals whose spheres gain most s electrons in r²SCAN. Beside an H, those must also match the metals that hold the electrons in our DFT code. If that leaves no O or no metal, the most changed one is added, which is that within 4 Å whose 1s level the defect moves most, up or down. In, Ga and Zn count as bonded to O within 2.65, 2.35 and 2.5 Å, and to H within 2.45, 2.2 and 2.25, and H to O within 1.3. Against PySCF's r²SCAN with all electrons in 11 small molecules, the gradients at In, Ga and Zn were on average 10 to 12% too small with the usual potentials, and 2 to 4% with semicore ones, which free the next s and p shells. With either they were about 4% too small at O, and 3% too large at H. In four cells of amorphous InGaZnO₄, semicore potentials raised In's by 10%, Ga's by 9% and Zn's by 4%. No value here is corrected for that. In five defects' cells with the usual potentials, a cutoff of 600 eV or four k-points moved an element's in r²SCAN by under 1% on average. No larger cell was tried, and no second code has repeated a film. Against seven measured couplings of Zn, Ga and O in crystalline oxides and hydroxides, r²SCAN's median miss was 20%, which misses our bar of 15%, LAK's 20% and HSE06's 18%. r²SCAN's were 20 to 26% too small at three Ga, 43% at the one Zn, and up to 17% too large at three O. With semicore potentials, which we tried afterwards, its median miss was 18%. We found none at In or H, or in a film."], "members": [{"member": "cell 1, site 106, O 93 (In3Ga)", "r²SCAN": 2.16, "LAK": 2.01, "HSE06": 2.3}, {"member": "cell 1, site 144, O 101 (In2GaZn)", "r²SCAN": 3.56, "LAK": 3.36, "HSE06": 3.71}, {"member": "cell 1, site 74, O 109 (In2Ga)", "r²SCAN": 6.12, "LAK": 5.73, "HSE06": 6.37}, {"member": "cell 2, site 107, O 90 (In3Ga)", "note": "Its form leaves a lasting rearrangement of the film.", "r²SCAN": 2.62, "LAK": 2.4, "HSE06": 2.83}, {"member": "cell 2, site 152, O 124 (In2Zn)", "r²SCAN": 3.67, "LAK": 3.45, "HSE06": 3.84}, {"member": "cell 2, site 155, O 120 (Ga2Zn2)", "r²SCAN": 2.97, "LAK": 2.88, "HSE06": 3.07}, {"member": "cell 3, site 115, O 111 (In3Ga)", "r²SCAN": 3.15, "LAK": 3.01, "HSE06": 3.23}, {"member": "cell 3, site 140, O 79 (InGaZn2)", "r²SCAN": 2.02, "LAK": 1.92, "HSE06": 2.13}, {"member": "cell 3, site 146, O 161 (InGa2Zn)", "note": "Its form leaves a lasting rearrangement of the film.", "r²SCAN": 3.4, "LAK": 3.34, "HSE06": 3.4}, {"member": "cell 4, site 132, O 168 (Ga3Zn)", "r²SCAN": 3.72, "LAK": 3.44, "HSE06": 3.9}, {"member": "cell 4, site 151, O 145 (InGa2)", "r²SCAN": 4.91, "LAK": 4.68, "HSE06": 5.09}, {"member": "cell 4, site 79, O 156 (In2Zn2)", "r²SCAN": 1.02, "LAK": 0.98, "HSE06": 1.09}, {"member": "cell 5, site 146, O 161 (In2GaZn)", "r²SCAN": 3.27, "LAK": 3.17, "HSE06": 3.29}, {"member": "cell 5, site 77, O 93 (In2Zn2)", "r²SCAN": 2.09, "LAK": 1.97, "HSE06": 2.16}, {"member": "cell 5, site 92, O 123 (In3Ga)", "r²SCAN": 1.61, "LAK": 1.52, "HSE06": 1.69}, {"member": "cell 6, site 131, O 117 (In3Ga)", "r²SCAN": 1.71, "LAK": 1.59, "HSE06": 1.83}, {"member": "cell 6, site 140, O 101 (In2Ga)", "r²SCAN": 5.01, "LAK": 4.62, "HSE06": 5.28}, {"member": "cell 6, site 99, O 144 (InGaZn)", "note": "Its form leaves a lasting rearrangement of the film.", "r²SCAN": 4.51, "LAK": 4.16, "HSE06": 4.78}, {"member": "cell 7, site 149, O 160 (In2Zn2)", "note": "Its form leaves a lasting rearrangement of the film.", "r²SCAN": 1.29, "LAK": 1.22, "HSE06": 1.3}, {"member": "cell 7, site 160, O 122 (In2GaZn)", "r²SCAN": 3.46, "LAK": 3.32, "HSE06": 3.58}, {"member": "cell 7, site 90, O 102 (In2GaZn)", "r²SCAN": 0.62, "LAK": 0.56, "HSE06": 0.62}, {"member": "cell 8, site 126, O 137 (InGa2Zn)", "r²SCAN": 2.65, "LAK": 2.57, "HSE06": 2.74}, {"member": "cell 8, site 147, O 91 (InGa2)", "r²SCAN": 4.41, "LAK": 4.1, "HSE06": 4.63}, {"member": "cell 8, site 152, O 154 (In3Zn)", "r²SCAN": 2.57, "LAK": 2.49, "HSE06": 2.75}], "agreement": {"margin": 0.02, "all methods": {"on_each_member's_sign": {"agree": 24, "disagree": 0}, "on_each_pair's_order": {"agree": 269, "disagree": 3, "too_close_to_tell": 4}}, "LAK against r²SCAN": {"on_each_member's_sign": {"agree": 24, "disagree": 0}, "on_each_pair's_order": {"agree": 271, "disagree": 2, "too_close_to_tell": 3}, "mean_difference": -0.168, "mean_absolute_difference_as_percent_of_the_mean_size": 5.6, "mean_absolute_difference_in_changes_between_members_as_percent_of_their_mean_size": 7.7}, "HSE06 against r²SCAN": {"on_each_member's_sign": {"agree": 24, "disagree": 0}, "on_each_pair's_order": {"agree": 274, "disagree": 1, "too_close_to_tell": 1}, "mean_difference": 0.129, "mean_absolute_difference_as_percent_of_the_mean_size": 4.3, "mean_absolute_difference_in_changes_between_members_as_percent_of_their_mean_size": 6.1}}}, {"quantity": "the size of ⁶⁷Zn's C_Q at the nearest metal to an H on metal at charge −1 (with two electrons trapped on metals), in MHz", "methods_and_checks": ["Plane-wave PAW DFT in VASP 6.6.1, with the potentials In_d, Ga_d_GW, Zn, O and H, at 450 eV, in a periodic amorphous cell of about 72 metal atoms, made self-consistent at the one k-point (¼, ¼, ¼). Each run begins with a rough one in PBEsol, which in a charged cell gives a BRMIX warning, as it starts from neutral atoms. Every run is a single point at a structure that r²SCAN relaxed in our DFT code, in a cell that a learned potential had quenched. A defect's structure is a minimum from a search about one site. It needn't be the lowest there, nor its charge the stable one. The cell has one defect for about 100 O, and a uniform background cancels any charge. Its O are matched to the perfect film's by the least movement, which also names any vacant site, and a distance from the defect is from the nearest of that site and its H. r²SCAN and LAK are meta-GGAs, and HSE06 is a screened hybrid. A quadrupole coupling, as NMR sees it, is C_Q = eQV_zz/h, where V_zz is the largest principal value in size of the electric field gradient at the nucleus, with the atoms at rest and no spin. η is that tensor's asymmetry, from 0 to 1, and near 1 the sign of C_Q means little. Q is 2.85783 for ²H, −25.58 for ¹⁷O, 772 for ¹¹⁵In, 107 for ⁷¹Ga and 122 for ⁶⁷Zn, in mb (Pyykkö, Mol. Phys. 116, 1328, 2018), the last good to 8%. The cores are frozen, so their polarisation is left out. The atoms described are any H, any hydroxyl's O, the nearest metal to any H on metal and, where electrons are trapped, the nearby metal or pair of metals whose spheres gain most s electrons in r²SCAN. Beside an H, those must also match the metals that hold the electrons in our DFT code. If that leaves no O or no metal, the most changed one is added, which is that within 4 Å whose 1s level the defect moves most, up or down. In, Ga and Zn count as bonded to O within 2.65, 2.35 and 2.5 Å, and to H within 2.45, 2.2 and 2.25, and H to O within 1.3. Against PySCF's r²SCAN with all electrons in 11 small molecules, the gradients at In, Ga and Zn were on average 10 to 12% too small with the usual potentials, and 2 to 4% with semicore ones, which free the next s and p shells. With either they were about 4% too small at O, and 3% too large at H. In four cells of amorphous InGaZnO₄, semicore potentials raised In's by 10%, Ga's by 9% and Zn's by 4%. No value here is corrected for that. In five defects' cells with the usual potentials, a cutoff of 600 eV or four k-points moved an element's in r²SCAN by under 1% on average. No larger cell was tried, and no second code has repeated a film. Against seven measured couplings of Zn, Ga and O in crystalline oxides and hydroxides, r²SCAN's median miss was 20%, which misses our bar of 15%, LAK's 20% and HSE06's 18%. r²SCAN's were 20 to 26% too small at three Ga, 43% at the one Zn, and up to 17% too large at three O. With semicore potentials, which we tried afterwards, its median miss was 18%. We found none at In or H, or in a film."], "members": [{"member": "cell 1, site 144, Zn 55 (3 O and 1 H)", "note": "Its form is shallow in r²SCAN, and may ionise in a larger cell. Its form is of a sort that in HSE06 is almost never as stable as charge +1, except in Ga-rich films with no In.", "r²SCAN": 16.3, "LAK": 16.4, "HSE06": 16.7}, {"member": "cell 1, site 74, Zn 58 (3 O and 1 H)", "note": "Its form is shallow in r²SCAN, and may ionise in a larger cell. Its form leaves a lasting rearrangement of the film. Its form lies over another that a wider search found at its site. Its form is of a sort that in HSE06 is almost never as stable as charge +1, except in Ga-rich films with no In.", "r²SCAN": 6.4, "LAK": 6.5, "HSE06": 6.7}, {"member": "cell 2, site 107, Zn 57 (3 O and 1 H)", "note": "Its form lies over another that a wider search found at its site. Its form is of a sort that in HSE06 is almost never as stable as charge +1, except in Ga-rich films with no In.", "r²SCAN": 24.7, "LAK": 24.7, "HSE06": 25.7}, {"member": "cell 2, site 107, from a later search, Zn 57 (3 O and 1 H)", "note": "Its form is shallow in r²SCAN, and may ionise in a larger cell. Its form lies over another that a wider search found at its site. Its form is of a sort that in HSE06 is almost never as stable as charge +1, except in Ga-rich films with no In.", "r²SCAN": 30.7, "LAK": 30.7, "HSE06": 31.0}, {"member": "cell 3, site 140, from a later search, Zn 60 (4 O and 1 H)", "note": "Its form is shallow in r²SCAN, and may ionise in a larger cell. Its form is of a sort that in HSE06 is almost never as stable as charge +1, except in Ga-rich films with no In.", "r²SCAN": 31.9, "LAK": 32.6, "HSE06": 32.5}, {"member": "cell 3, site 146, Zn 64 (3 O and 1 H)", "note": "Its form leaves a lasting rearrangement of the film. Its form lies over another that a wider search found at its site. Its form is of a sort that in HSE06 is almost never as stable as charge +1, except in Ga-rich films with no In.", "r²SCAN": 18.3, "LAK": 18.6, "HSE06": 19.0}, {"member": "cell 4, site 132, Zn 57 (3 O and 1 H)", "note": "Its form is shallow in r²SCAN, and may ionise in a larger cell. Its form lies over another that a wider search found at its site. Its form is of a sort that in HSE06 is almost never as stable as charge +1, except in Ga-rich films with no In.", "r²SCAN": 19.6, "LAK": 19.9, "HSE06": 20.0}, {"member": "cell 4, site 132, from a later search, Zn 67 (4 O and 1 H)", "note": "Its form lies over another that a wider search found at its site. Its form is of a sort that in HSE06 is almost never as stable as charge +1, except in Ga-rich films with no In.", "r²SCAN": 20.2, "LAK": 20.7, "HSE06": 20.9}, {"member": "cell 4, site 151, Zn 58 (3 O and 1 H)", "note": "Its form is shallow in r²SCAN, and may ionise in a larger cell. Its form is of a sort that in HSE06 is almost never as stable as charge +1, except in Ga-rich films with no In.", "r²SCAN": 33.2, "LAK": 34.0, "HSE06": 34.6}, {"member": "cell 5, site 146, from a later search, Zn 54 (4 O and 1 H)", "note": "Its form is shallow in r²SCAN, and may ionise in a larger cell. Its form is of a sort that in HSE06 is almost never as stable as charge +1, except in Ga-rich films with no In.", "r²SCAN": 27.6, "LAK": 28.5, "HSE06": 28.8}, {"member": "cell 6, site 140, Zn 60 (4 O and 1 H)", "note": "Its form is shallow in r²SCAN, and may ionise in a larger cell. Its form lies over another that a wider search found at its site. Its form is of a sort that in HSE06 is almost never as stable as charge +1, except in Ga-rich films with no In.", "r²SCAN": 11.6, "LAK": 11.9, "HSE06": 12.1}, {"member": "cell 6, site 140, from a later search, Zn 69 (3 O and 1 H)", "note": "Its form is of a sort that in HSE06 is almost never as stable as charge +1, except in Ga-rich films with no In.", "r²SCAN": 19.2, "LAK": 19.2, "HSE06": 20.0}, {"member": "cell 7, site 149, Zn 67 (3 O and 1 H)", "note": "Its form is shallow in r²SCAN, and may ionise in a larger cell. Its form lies over another that a wider search found at its site. Its form is of a sort that in HSE06 is almost never as stable as charge +1, except in Ga-rich films with no In.", "r²SCAN": 13.9, "LAK": 14.1, "HSE06": 14.5}], "agreement": {"margin": 0.2, "all methods": {"on_each_member's_sign": {"agree": 13, "disagree": 0}, "on_each_pair's_order": {"agree": 77, "disagree": 0, "too_close_to_tell": 1}}, "LAK against r²SCAN": {"on_each_member's_sign": {"agree": 13, "disagree": 0}, "on_each_pair's_order": {"agree": 78, "disagree": 0}, "mean_difference": 0.323, "mean_absolute_difference_as_percent_of_the_mean_size": 1.5, "mean_absolute_difference_in_changes_between_members_as_percent_of_their_mean_size": 3.7}, "HSE06 against r²SCAN": {"on_each_member's_sign": {"agree": 13, "disagree": 0}, "on_each_pair's_order": {"agree": 77, "disagree": 0, "too_close_to_tell": 1}, "mean_difference": 0.685, "mean_absolute_difference_as_percent_of_the_mean_size": 3.3, "mean_absolute_difference_in_changes_between_members_as_percent_of_their_mean_size": 4.0}}}, {"quantity": "the size of ⁶⁷Zn's C_Q at the nearest metal to an H on metal at charge +1, in MHz", "methods_and_checks": ["Plane-wave PAW DFT in VASP 6.6.1, with the potentials In_d, Ga_d_GW, Zn, O and H, at 450 eV, in a periodic amorphous cell of about 72 metal atoms, made self-consistent at the one k-point (¼, ¼, ¼). Each run begins with a rough one in PBEsol, which in a charged cell gives a BRMIX warning, as it starts from neutral atoms. Every run is a single point at a structure that r²SCAN relaxed in our DFT code, in a cell that a learned potential had quenched. A defect's structure is a minimum from a search about one site. It needn't be the lowest there, nor its charge the stable one. The cell has one defect for about 100 O, and a uniform background cancels any charge. Its O are matched to the perfect film's by the least movement, which also names any vacant site, and a distance from the defect is from the nearest of that site and its H. r²SCAN and LAK are meta-GGAs, and HSE06 is a screened hybrid. A quadrupole coupling, as NMR sees it, is C_Q = eQV_zz/h, where V_zz is the largest principal value in size of the electric field gradient at the nucleus, with the atoms at rest and no spin. η is that tensor's asymmetry, from 0 to 1, and near 1 the sign of C_Q means little. Q is 2.85783 for ²H, −25.58 for ¹⁷O, 772 for ¹¹⁵In, 107 for ⁷¹Ga and 122 for ⁶⁷Zn, in mb (Pyykkö, Mol. Phys. 116, 1328, 2018), the last good to 8%. The cores are frozen, so their polarisation is left out. The atoms described are any H, any hydroxyl's O, the nearest metal to any H on metal and, where electrons are trapped, the nearby metal or pair of metals whose spheres gain most s electrons in r²SCAN. Beside an H, those must also match the metals that hold the electrons in our DFT code. If that leaves no O or no metal, the most changed one is added, which is that within 4 Å whose 1s level the defect moves most, up or down. In, Ga and Zn count as bonded to O within 2.65, 2.35 and 2.5 Å, and to H within 2.45, 2.2 and 2.25, and H to O within 1.3. Against PySCF's r²SCAN with all electrons in 11 small molecules, the gradients at In, Ga and Zn were on average 10 to 12% too small with the usual potentials, and 2 to 4% with semicore ones, which free the next s and p shells. With either they were about 4% too small at O, and 3% too large at H. In four cells of amorphous InGaZnO₄, semicore potentials raised In's by 10%, Ga's by 9% and Zn's by 4%. No value here is corrected for that. In five defects' cells with the usual potentials, a cutoff of 600 eV or four k-points moved an element's in r²SCAN by under 1% on average. No larger cell was tried, and no second code has repeated a film. Against seven measured couplings of Zn, Ga and O in crystalline oxides and hydroxides, r²SCAN's median miss was 20%, which misses our bar of 15%, LAK's 20% and HSE06's 18%. r²SCAN's were 20 to 26% too small at three Ga, 43% at the one Zn, and up to 17% too large at three O. With semicore potentials, which we tried afterwards, its median miss was 18%. We found none at In or H, or in a film."], "members": [{"member": "cell 1, site 144, Zn 55 (3 O and 1 H)", "r²SCAN": 18.0, "LAK": 18.1, "HSE06": 18.4}, {"member": "cell 1, site 74, Zn 69 (3 O and 1 H)", "r²SCAN": 15.4, "LAK": 15.8, "HSE06": 16.3}, {"member": "cell 3, site 115, Zn 58 (3 O and 1 H)", "r²SCAN": 19.1, "LAK": 19.5, "HSE06": 19.6}, {"member": "cell 3, site 146, Zn 64 (3 O and 1 H)", "note": "Its form leaves a lasting rearrangement of the film.", "r²SCAN": 19.8, "LAK": 20.3, "HSE06": 20.3}, {"member": "cell 4, site 132, Zn 57 (4 O and 1 H)", "r²SCAN": 22.9, "LAK": 23.2, "HSE06": 23.8}, {"member": "cell 5, site 77, Zn 68 (4 O and 1 H)", "r²SCAN": 32.1, "LAK": 32.4, "HSE06": 33.2}, {"member": "cell 8, site 147, Zn 65 (4 O and 1 H)", "r²SCAN": 21.3, "LAK": 21.5, "HSE06": 21.3}], "agreement": {"margin": 0.2, "all methods": {"on_each_member's_sign": {"agree": 7, "disagree": 0}, "on_each_pair's_order": {"agree": 21, "disagree": 0}}, "LAK against r²SCAN": {"on_each_member's_sign": {"agree": 7, "disagree": 0}, "on_each_pair's_order": {"agree": 21, "disagree": 0}, "mean_difference": 0.314, "mean_absolute_difference_as_percent_of_the_mean_size": 1.5, "mean_absolute_difference_in_changes_between_members_as_percent_of_their_mean_size": 2.7}, "HSE06 against r²SCAN": {"on_each_member's_sign": {"agree": 7, "disagree": 0}, "on_each_pair's_order": {"agree": 21, "disagree": 0}, "mean_difference": 0.614, "mean_absolute_difference_as_percent_of_the_mean_size": 2.9, "mean_absolute_difference_in_changes_between_members_as_percent_of_their_mean_size": 7.6}}}, {"quantity": "the size of ⁶⁷Zn's C_Q at a metal with a share of the trapped electrons at charge −1 (with two electrons trapped on metals), in MHz", "methods_and_checks": ["Plane-wave PAW DFT in VASP 6.6.1, with the potentials In_d, Ga_d_GW, Zn, O and H, at 450 eV, in a periodic amorphous cell of about 72 metal atoms, made self-consistent at the one k-point (¼, ¼, ¼). Each run begins with a rough one in PBEsol, which in a charged cell gives a BRMIX warning, as it starts from neutral atoms. Every run is a single point at a structure that r²SCAN relaxed in our DFT code, in a cell that a learned potential had quenched. A defect's structure is a minimum from a search about one site. It needn't be the lowest there, nor its charge the stable one. The cell has one defect for about 100 O, and a uniform background cancels any charge. Its O are matched to the perfect film's by the least movement, which also names any vacant site, and a distance from the defect is from the nearest of that site and its H. r²SCAN and LAK are meta-GGAs, and HSE06 is a screened hybrid. A quadrupole coupling, as NMR sees it, is C_Q = eQV_zz/h, where V_zz is the largest principal value in size of the electric field gradient at the nucleus, with the atoms at rest and no spin. η is that tensor's asymmetry, from 0 to 1, and near 1 the sign of C_Q means little. Q is 2.85783 for ²H, −25.58 for ¹⁷O, 772 for ¹¹⁵In, 107 for ⁷¹Ga and 122 for ⁶⁷Zn, in mb (Pyykkö, Mol. Phys. 116, 1328, 2018), the last good to 8%. The cores are frozen, so their polarisation is left out. The atoms described are any H, any hydroxyl's O, the nearest metal to any H on metal and, where electrons are trapped, the nearby metal or pair of metals whose spheres gain most s electrons in r²SCAN. Beside an H, those must also match the metals that hold the electrons in our DFT code. If that leaves no O or no metal, the most changed one is added, which is that within 4 Å whose 1s level the defect moves most, up or down. In, Ga and Zn count as bonded to O within 2.65, 2.35 and 2.5 Å, and to H within 2.45, 2.2 and 2.25, and H to O within 1.3. Against PySCF's r²SCAN with all electrons in 11 small molecules, the gradients at In, Ga and Zn were on average 10 to 12% too small with the usual potentials, and 2 to 4% with semicore ones, which free the next s and p shells. With either they were about 4% too small at O, and 3% too large at H. In four cells of amorphous InGaZnO₄, semicore potentials raised In's by 10%, Ga's by 9% and Zn's by 4%. No value here is corrected for that. In five defects' cells with the usual potentials, a cutoff of 600 eV or four k-points moved an element's in r²SCAN by under 1% on average. No larger cell was tried, and no second code has repeated a film. Against seven measured couplings of Zn, Ga and O in crystalline oxides and hydroxides, r²SCAN's median miss was 20%, which misses our bar of 15%, LAK's 20% and HSE06's 18%. r²SCAN's were 20 to 26% too small at three Ga, 43% at the one Zn, and up to 17% too large at three O. With semicore potentials, which we tried afterwards, its median miss was 18%. We found none at In or H, or in a film."], "members": [{"member": "cell 1, site 74, Zn 69 (2 O and 1 H)", "note": "Its form is shallow in r²SCAN, and may ionise in a larger cell. Its form leaves a lasting rearrangement of the film. Its form lies over another that a wider search found at its site. Its form is of a sort that in HSE06 is almost never as stable as charge +1, except in Ga-rich films with no In.", "r²SCAN": 21.0, "LAK": 22.1, "HSE06": 22.3}, {"member": "cell 3, site 146, from a later search, Zn 64 (2 O and 1 H)", "note": "Its form is shallow in r²SCAN, and may ionise in a larger cell. Its form lies over another that a wider search found at its site. Its form is of a sort that in HSE06 is almost never as stable as charge +1, except in Ga-rich films with no In. Its form relaxes to another structure in HSE06.", "r²SCAN": 42.1, "LAK": 43.4, "HSE06": 43.3}, {"member": "cell 5, site 77, Zn 68 (2 O and 1 H)", "note": "Its form is shallow in r²SCAN, and may ionise in a larger cell. Its form lies over another that a wider search found at its site. Its form is of a sort that in HSE06 is almost never as stable as charge +1, except in Ga-rich films with no In.", "r²SCAN": 17.2, "LAK": 17.4, "HSE06": 17.8}, {"member": "cell 5, site 77, from a later search, Zn 68 (3 O)", "note": "Its form lies over another that a wider search found at its site. Its form is of a sort that in HSE06 is almost never as stable as charge +1, except in Ga-rich films with no In.", "r²SCAN": 25.9, "LAK": 27.0, "HSE06": 26.8}, {"member": "cell 5, site 92, Zn 65 (3 O)", "note": "Its form is shallow in r²SCAN, and may ionise in a larger cell. Its form leaves a lasting rearrangement of the film. Its form is of a sort that in HSE06 is almost never as stable as charge +1, except in Ga-rich films with no In.", "r²SCAN": 26.1, "LAK": 26.7, "HSE06": 27.8}], "agreement": {"margin": 0.2, "all methods": {"on_each_member's_sign": {"agree": 5, "disagree": 0}, "on_each_pair's_order": {"agree": 9, "disagree": 1}}, "LAK against r²SCAN": {"on_each_member's_sign": {"agree": 5, "disagree": 0}, "on_each_pair's_order": {"agree": 9, "disagree": 0, "too_close_to_tell": 1}, "mean_difference": 0.86, "mean_absolute_difference_as_percent_of_the_mean_size": 3.3, "mean_absolute_difference_in_changes_between_members_as_percent_of_their_mean_size": 4.9}, "HSE06 against r²SCAN": {"on_each_member's_sign": {"agree": 5, "disagree": 0}, "on_each_pair's_order": {"agree": 9, "disagree": 0, "too_close_to_tell": 1}, "mean_difference": 1.14, "mean_absolute_difference_as_percent_of_the_mean_size": 4.3, "mean_absolute_difference_in_changes_between_members_as_percent_of_their_mean_size": 4.7}}}, {"quantity": "the size of ⁷¹Ga's C_Q at a metal with a share of the trapped electrons at charge −1 (with two electrons trapped on metals), in MHz", "methods_and_checks": ["Plane-wave PAW DFT in VASP 6.6.1, with the potentials In_d, Ga_d_GW, Zn, O and H, at 450 eV, in a periodic amorphous cell of about 72 metal atoms, made self-consistent at the one k-point (¼, ¼, ¼). Each run begins with a rough one in PBEsol, which in a charged cell gives a BRMIX warning, as it starts from neutral atoms. Every run is a single point at a structure that r²SCAN relaxed in our DFT code, in a cell that a learned potential had quenched. A defect's structure is a minimum from a search about one site. It needn't be the lowest there, nor its charge the stable one. The cell has one defect for about 100 O, and a uniform background cancels any charge. Its O are matched to the perfect film's by the least movement, which also names any vacant site, and a distance from the defect is from the nearest of that site and its H. r²SCAN and LAK are meta-GGAs, and HSE06 is a screened hybrid. A quadrupole coupling, as NMR sees it, is C_Q = eQV_zz/h, where V_zz is the largest principal value in size of the electric field gradient at the nucleus, with the atoms at rest and no spin. η is that tensor's asymmetry, from 0 to 1, and near 1 the sign of C_Q means little. Q is 2.85783 for ²H, −25.58 for ¹⁷O, 772 for ¹¹⁵In, 107 for ⁷¹Ga and 122 for ⁶⁷Zn, in mb (Pyykkö, Mol. Phys. 116, 1328, 2018), the last good to 8%. The cores are frozen, so their polarisation is left out. The atoms described are any H, any hydroxyl's O, the nearest metal to any H on metal and, where electrons are trapped, the nearby metal or pair of metals whose spheres gain most s electrons in r²SCAN. Beside an H, those must also match the metals that hold the electrons in our DFT code. If that leaves no O or no metal, the most changed one is added, which is that within 4 Å whose 1s level the defect moves most, up or down. In, Ga and Zn count as bonded to O within 2.65, 2.35 and 2.5 Å, and to H within 2.45, 2.2 and 2.25, and H to O within 1.3. Against PySCF's r²SCAN with all electrons in 11 small molecules, the gradients at In, Ga and Zn were on average 10 to 12% too small with the usual potentials, and 2 to 4% with semicore ones, which free the next s and p shells. With either they were about 4% too small at O, and 3% too large at H. In four cells of amorphous InGaZnO₄, semicore potentials raised In's by 10%, Ga's by 9% and Zn's by 4%. No value here is corrected for that. In five defects' cells with the usual potentials, a cutoff of 600 eV or four k-points moved an element's in r²SCAN by under 1% on average. No larger cell was tried, and no second code has repeated a film. Against seven measured couplings of Zn, Ga and O in crystalline oxides and hydroxides, r²SCAN's median miss was 20%, which misses our bar of 15%, LAK's 20% and HSE06's 18%. r²SCAN's were 20 to 26% too small at three Ga, 43% at the one Zn, and up to 17% too large at three O. With semicore potentials, which we tried afterwards, its median miss was 18%. We found none at In or H, or in a film."], "members": [{"member": "cell 2, site 107, Ga 40 (3 O)", "note": "Its form lies over another that a wider search found at its site. Its form is of a sort that in HSE06 is almost never as stable as charge +1, except in Ga-rich films with no In.", "r²SCAN": 25.3, "LAK": 26.9, "HSE06": 26.5}, {"member": "cell 2, site 152, from a later search, Ga 49 (3 O)", "note": "Its form is shallow in r²SCAN, and may ionise in a larger cell. Its form lies over another that a wider search found at its site. Its form is of a sort that in HSE06 is almost never as stable as charge +1, except in Ga-rich films with no In.", "r²SCAN": 17.9, "LAK": 17.0, "HSE06": 18.3}, {"member": "cell 2, site 155, Ga 46 (3 O)", "note": "Its form is shallow in r²SCAN, and may ionise in a larger cell. Its form lies over another that a wider search found at its site. Its form is of a sort that in HSE06 is almost never as stable as charge +1, except in Ga-rich films with no In.", "r²SCAN": 16.7, "LAK": 17.4, "HSE06": 17.3}, {"member": "cell 3, site 140, Ga 36 (3 O)", "note": "Its form is shallow in r²SCAN, and may ionise in a larger cell. Its form lies over another that a wider search found at its site. Its form is of a sort that in HSE06 is almost never as stable as charge +1, except in Ga-rich films with no In. Its form relaxes to another structure in HSE06.", "r²SCAN": 19.1, "LAK": 20.8, "HSE06": 21.0}, {"member": "cell 3, site 140, from a later search, Ga 38 (3 O)", "note": "Its form is shallow in r²SCAN, and may ionise in a larger cell. Its form is of a sort that in HSE06 is almost never as stable as charge +1, except in Ga-rich films with no In.", "r²SCAN": 26.9, "LAK": 28.3, "HSE06": 28.3}, {"member": "cell 3, site 146, Ga 45 (3 O)", "note": "Its form leaves a lasting rearrangement of the film. Its form lies over another that a wider search found at its site. Its form is of a sort that in HSE06 is almost never as stable as charge +1, except in Ga-rich films with no In.", "r²SCAN": 15.6, "LAK": 15.3, "HSE06": 16.1}, {"member": "cell 3, site 146, Ga 46 (2 O and 1 H)", "note": "Its form leaves a lasting rearrangement of the film. Its form lies over another that a wider search found at its site. Its form is of a sort that in HSE06 is almost never as stable as charge +1, except in Ga-rich films with no In.", "r²SCAN": 38.8, "LAK": 39.8, "HSE06": 40.1}, {"member": "cell 3, site 146, from a later search, Ga 46 (3 O)", "note": "Its form is shallow in r²SCAN, and may ionise in a larger cell. Its form lies over another that a wider search found at its site. Its form is of a sort that in HSE06 is almost never as stable as charge +1, except in Ga-rich films with no In. Its form relaxes to another structure in HSE06.", "r²SCAN": 25.1, "LAK": 26.6, "HSE06": 26.2}, {"member": "cell 4, site 132, Ga 38 (3 O)", "note": "Its form is shallow in r²SCAN, and may ionise in a larger cell. Its form lies over another that a wider search found at its site. Its form is of a sort that in HSE06 is almost never as stable as charge +1, except in Ga-rich films with no In.", "r²SCAN": 24.0, "LAK": 24.8, "HSE06": 25.1}, {"member": "cell 4, site 132, from a later search, Ga 38 (3 O)", "note": "Its form lies over another that a wider search found at its site. Its form is of a sort that in HSE06 is almost never as stable as charge +1, except in Ga-rich films with no In.", "r²SCAN": 15.2, "LAK": 15.6, "HSE06": 15.6}, {"member": "cell 4, site 151, Ga 40 (4 O)", "note": "Its form is shallow in r²SCAN, and may ionise in a larger cell. Its form is of a sort that in HSE06 is almost never as stable as charge +1, except in Ga-rich films with no In.", "r²SCAN": 20.1, "LAK": 20.7, "HSE06": 20.6}, {"member": "cell 4, site 151, Ga 47 (4 O)", "note": "Its form is shallow in r²SCAN, and may ionise in a larger cell. Its form is of a sort that in HSE06 is almost never as stable as charge +1, except in Ga-rich films with no In.", "r²SCAN": 14.5, "LAK": 16.5, "HSE06": 15.9}, {"member": "cell 5, site 146, from a later search, Ga 42 (3 O)", "note": "Its form is shallow in r²SCAN, and may ionise in a larger cell. Its form is of a sort that in HSE06 is almost never as stable as charge +1, except in Ga-rich films with no In.", "r²SCAN": 20.8, "LAK": 22.4, "HSE06": 21.9}, {"member": "cell 5, site 92, Ga 41 (3 O)", "note": "Its form is shallow in r²SCAN, and may ionise in a larger cell. Its form leaves a lasting rearrangement of the film. Its form is of a sort that in HSE06 is almost never as stable as charge +1, except in Ga-rich films with no In.", "r²SCAN": 22.2, "LAK": 23.2, "HSE06": 23.9}, {"member": "cell 6, site 140, Ga 40 (3 O and 1 H)", "note": "Its form is shallow in r²SCAN, and may ionise in a larger cell. Its form lies over another that a wider search found at its site. Its form is of a sort that in HSE06 is almost never as stable as charge +1, except in Ga-rich films with no In.", "r²SCAN": 15.0, "LAK": 16.0, "HSE06": 15.4}, {"member": "cell 6, site 140, from a later search, Ga 40 (3 O)", "note": "Its form is of a sort that in HSE06 is almost never as stable as charge +1, except in Ga-rich films with no In.", "r²SCAN": 24.5, "LAK": 26.2, "HSE06": 25.5}, {"member": "cell 6, site 99, Ga 36 (3 O)", "note": "Its form is of a sort that in HSE06 is almost never as stable as charge +1, except in Ga-rich films with no In.", "r²SCAN": 8.4, "LAK": 8.9, "HSE06": 8.8}, {"member": "cell 8, site 126, from a later search, Ga 39 (3 O)", "note": "Its form is of a sort that in HSE06 is almost never as stable as charge +1, except in Ga-rich films with no In.", "r²SCAN": 26.7, "LAK": 27.8, "HSE06": 27.8}, {"member": "cell 8, site 126, from a later search, Ga 42 (3 O)", "note": "Its form is of a sort that in HSE06 is almost never as stable as charge +1, except in Ga-rich films with no In.", "r²SCAN": 25.4, "LAK": 26.5, "HSE06": 26.4}, {"member": "cell 8, site 147, Ga 45 (3 O)", "note": "Its form is shallow in r²SCAN, and may ionise in a larger cell. Its form lies over another that a wider search found at its site. Its form is of a sort that in HSE06 is almost never as stable as charge +1, except in Ga-rich films with no In.", "r²SCAN": 22.6, "LAK": 24.2, "HSE06": 23.6}, {"member": "cell 8, site 147, Ga 47 (4 O)", "note": "Its form is shallow in r²SCAN, and may ionise in a larger cell. Its form lies over another that a wider search found at its site. Its form is of a sort that in HSE06 is almost never as stable as charge +1, except in Ga-rich films with no In.", "r²SCAN": 18.2, "LAK": 18.8, "HSE06": 18.9}], "agreement": {"margin": 0.2, "all methods": {"on_each_member's_sign": {"agree": 21, "disagree": 0}, "on_each_pair's_order": {"agree": 197, "disagree": 8, "too_close_to_tell": 5}}, "LAK against r²SCAN": {"on_each_member's_sign": {"agree": 21, "disagree": 0}, "on_each_pair's_order": {"agree": 198, "disagree": 6, "too_close_to_tell": 6}, "mean_difference": 0.986, "mean_absolute_difference_as_percent_of_the_mean_size": 5.2, "mean_absolute_difference_in_changes_between_members_as_percent_of_their_mean_size": 11.1}, "HSE06 against r²SCAN": {"on_each_member's_sign": {"agree": 21, "disagree": 0}, "on_each_pair's_order": {"agree": 200, "disagree": 4, "too_close_to_tell": 6}, "mean_difference": 0.962, "mean_absolute_difference_as_percent_of_the_mean_size": 4.6, "mean_absolute_difference_in_changes_between_members_as_percent_of_their_mean_size": 7.3}}}, {"quantity": "the size of ⁷¹Ga's C_Q at the nearest metal to an H on metal at charge +1, in MHz", "methods_and_checks": ["Plane-wave PAW DFT in VASP 6.6.1, with the potentials In_d, Ga_d_GW, Zn, O and H, at 450 eV, in a periodic amorphous cell of about 72 metal atoms, made self-consistent at the one k-point (¼, ¼, ¼). Each run begins with a rough one in PBEsol, which in a charged cell gives a BRMIX warning, as it starts from neutral atoms. Every run is a single point at a structure that r²SCAN relaxed in our DFT code, in a cell that a learned potential had quenched. A defect's structure is a minimum from a search about one site. It needn't be the lowest there, nor its charge the stable one. The cell has one defect for about 100 O, and a uniform background cancels any charge. Its O are matched to the perfect film's by the least movement, which also names any vacant site, and a distance from the defect is from the nearest of that site and its H. r²SCAN and LAK are meta-GGAs, and HSE06 is a screened hybrid. A quadrupole coupling, as NMR sees it, is C_Q = eQV_zz/h, where V_zz is the largest principal value in size of the electric field gradient at the nucleus, with the atoms at rest and no spin. η is that tensor's asymmetry, from 0 to 1, and near 1 the sign of C_Q means little. Q is 2.85783 for ²H, −25.58 for ¹⁷O, 772 for ¹¹⁵In, 107 for ⁷¹Ga and 122 for ⁶⁷Zn, in mb (Pyykkö, Mol. Phys. 116, 1328, 2018), the last good to 8%. The cores are frozen, so their polarisation is left out. The atoms described are any H, any hydroxyl's O, the nearest metal to any H on metal and, where electrons are trapped, the nearby metal or pair of metals whose spheres gain most s electrons in r²SCAN. Beside an H, those must also match the metals that hold the electrons in our DFT code. If that leaves no O or no metal, the most changed one is added, which is that within 4 Å whose 1s level the defect moves most, up or down. In, Ga and Zn count as bonded to O within 2.65, 2.35 and 2.5 Å, and to H within 2.45, 2.2 and 2.25, and H to O within 1.3. Against PySCF's r²SCAN with all electrons in 11 small molecules, the gradients at In, Ga and Zn were on average 10 to 12% too small with the usual potentials, and 2 to 4% with semicore ones, which free the next s and p shells. With either they were about 4% too small at O, and 3% too large at H. In four cells of amorphous InGaZnO₄, semicore potentials raised In's by 10%, Ga's by 9% and Zn's by 4%. No value here is corrected for that. In five defects' cells with the usual potentials, a cutoff of 600 eV or four k-points moved an element's in r²SCAN by under 1% on average. No larger cell was tried, and no second code has repeated a film. Against seven measured couplings of Zn, Ga and O in crystalline oxides and hydroxides, r²SCAN's median miss was 20%, which misses our bar of 15%, LAK's 20% and HSE06's 18%. r²SCAN's were 20 to 26% too small at three Ga, 43% at the one Zn, and up to 17% too large at three O. With semicore potentials, which we tried afterwards, its median miss was 18%. We found none at In or H, or in a film."], "members": [{"member": "cell 2, site 152, Ga 43 (3 O and 1 H)", "r²SCAN": 26.8, "LAK": 27.0, "HSE06": 27.5}, {"member": "cell 3, site 140, Ga 38 (3 O and 1 H)", "r²SCAN": 18.7, "LAK": 18.6, "HSE06": 19.4}, {"member": "cell 4, site 151, Ga 47 (4 O and 1 H)", "r²SCAN": 6.0, "LAK": 6.0, "HSE06": 6.3}, {"member": "cell 5, site 146, Ga 42 (3 O and 1 H)", "r²SCAN": 12.3, "LAK": 12.5, "HSE06": 12.7}, {"member": "cell 5, site 92, Ga 41 (3 O and 1 H)", "r²SCAN": 21.5, "LAK": 21.6, "HSE06": 22.7}, {"member": "cell 6, site 140, Ga 40 (3 O and 1 H)", "r²SCAN": 21.6, "LAK": 21.5, "HSE06": 22.2}, {"member": "cell 7, site 160, Ga 42 (3 O and 1 H)", "r²SCAN": 21.0, "LAK": 21.0, "HSE06": 21.7}, {"member": "cell 8, site 126, Ga 42 (3 O and 1 H)", "r²SCAN": 20.3, "LAK": 20.5, "HSE06": 21.3}], "agreement": {"margin": 0.2, "all methods": {"on_each_member's_sign": {"agree": 8, "disagree": 0}, "on_each_pair's_order": {"agree": 27, "disagree": 0, "too_close_to_tell": 1}}, "LAK against r²SCAN": {"on_each_member's_sign": {"agree": 8, "disagree": 0}, "on_each_pair's_order": {"agree": 27, "disagree": 0, "too_close_to_tell": 1}, "mean_difference": 0.0625, "mean_absolute_difference_as_percent_of_the_mean_size": 0.6, "mean_absolute_difference_in_changes_between_members_as_percent_of_their_mean_size": 2.1}, "HSE06 against r²SCAN": {"on_each_member's_sign": {"agree": 8, "disagree": 0}, "on_each_pair's_order": {"agree": 27, "disagree": 0, "too_close_to_tell": 1}, "mean_difference": 0.7, "mean_absolute_difference_as_percent_of_the_mean_size": 3.8, "mean_absolute_difference_in_changes_between_members_as_percent_of_their_mean_size": 4.8}}}, {"quantity": "the size of ⁷¹Ga's C_Q at the nearest metal to an H on metal at charge −1 (with two electrons trapped on metals), in MHz", "methods_and_checks": ["Plane-wave PAW DFT in VASP 6.6.1, with the potentials In_d, Ga_d_GW, Zn, O and H, at 450 eV, in a periodic amorphous cell of about 72 metal atoms, made self-consistent at the one k-point (¼, ¼, ¼). Each run begins with a rough one in PBEsol, which in a charged cell gives a BRMIX warning, as it starts from neutral atoms. Every run is a single point at a structure that r²SCAN relaxed in our DFT code, in a cell that a learned potential had quenched. A defect's structure is a minimum from a search about one site. It needn't be the lowest there, nor its charge the stable one. The cell has one defect for about 100 O, and a uniform background cancels any charge. Its O are matched to the perfect film's by the least movement, which also names any vacant site, and a distance from the defect is from the nearest of that site and its H. r²SCAN and LAK are meta-GGAs, and HSE06 is a screened hybrid. A quadrupole coupling, as NMR sees it, is C_Q = eQV_zz/h, where V_zz is the largest principal value in size of the electric field gradient at the nucleus, with the atoms at rest and no spin. η is that tensor's asymmetry, from 0 to 1, and near 1 the sign of C_Q means little. Q is 2.85783 for ²H, −25.58 for ¹⁷O, 772 for ¹¹⁵In, 107 for ⁷¹Ga and 122 for ⁶⁷Zn, in mb (Pyykkö, Mol. Phys. 116, 1328, 2018), the last good to 8%. The cores are frozen, so their polarisation is left out. The atoms described are any H, any hydroxyl's O, the nearest metal to any H on metal and, where electrons are trapped, the nearby metal or pair of metals whose spheres gain most s electrons in r²SCAN. Beside an H, those must also match the metals that hold the electrons in our DFT code. If that leaves no O or no metal, the most changed one is added, which is that within 4 Å whose 1s level the defect moves most, up or down. In, Ga and Zn count as bonded to O within 2.65, 2.35 and 2.5 Å, and to H within 2.45, 2.2 and 2.25, and H to O within 1.3. Against PySCF's r²SCAN with all electrons in 11 small molecules, the gradients at In, Ga and Zn were on average 10 to 12% too small with the usual potentials, and 2 to 4% with semicore ones, which free the next s and p shells. With either they were about 4% too small at O, and 3% too large at H. In four cells of amorphous InGaZnO₄, semicore potentials raised In's by 10%, Ga's by 9% and Zn's by 4%. No value here is corrected for that. In five defects' cells with the usual potentials, a cutoff of 600 eV or four k-points moved an element's in r²SCAN by under 1% on average. No larger cell was tried, and no second code has repeated a film. Against seven measured couplings of Zn, Ga and O in crystalline oxides and hydroxides, r²SCAN's median miss was 20%, which misses our bar of 15%, LAK's 20% and HSE06's 18%. r²SCAN's were 20 to 26% too small at three Ga, 43% at the one Zn, and up to 17% too large at three O. With semicore potentials, which we tried afterwards, its median miss was 18%. We found none at In or H, or in a film."], "members": [{"member": "cell 2, site 152, Ga 49 (3 O and 1 H)", "note": "Its form is shallow in r²SCAN, and may ionise in a larger cell. Its form leaves a lasting rearrangement of the film. Its form lies over another that a wider search found at its site. Its form is of a sort that in HSE06 is almost never as stable as charge +1, except in Ga-rich films with no In.", "r²SCAN": 19.4, "LAK": 19.5, "HSE06": 20.6}, {"member": "cell 2, site 152, from a later search, Ga 43 (3 O and 1 H)", "note": "Its form is shallow in r²SCAN, and may ionise in a larger cell. Its form lies over another that a wider search found at its site. Its form is of a sort that in HSE06 is almost never as stable as charge +1, except in Ga-rich films with no In.", "r²SCAN": 27.7, "LAK": 27.7, "HSE06": 28.6}, {"member": "cell 3, site 140, Ga 38 (3 O and 1 H)", "note": "Its form is shallow in r²SCAN, and may ionise in a larger cell. Its form lies over another that a wider search found at its site. Its form is of a sort that in HSE06 is almost never as stable as charge +1, except in Ga-rich films with no In. Its form relaxes to another structure in HSE06.", "r²SCAN": 27.8, "LAK": 27.9, "HSE06": 28.9}, {"member": "cell 3, site 146, from a later search, Ga 44 (4 O and 1 H)", "note": "Its form is shallow in r²SCAN, and may ionise in a larger cell. Its form lies over another that a wider search found at its site. Its form is of a sort that in HSE06 is almost never as stable as charge +1, except in Ga-rich films with no In. Its form relaxes to another structure in HSE06.", "r²SCAN": 15.8, "LAK": 16.0, "HSE06": 16.3}, {"member": "cell 4, site 79, Ga 42 (3 O and 1 H)", "note": "Its form is shallow in r²SCAN, and may ionise in a larger cell. Its form lies over another that a wider search found at its site. Its form is of a sort that in HSE06 is almost never as stable as charge +1, except in Ga-rich films with no In.", "r²SCAN": 14.9, "LAK": 14.9, "HSE06": 15.4}, {"member": "cell 4, site 79, from a later search, Ga 42 (3 O and 1 H)", "note": "Its form is shallow in r²SCAN, and may ionise in a larger cell. Its form is of a sort that in HSE06 is almost never as stable as charge +1, except in Ga-rich films with no In.", "r²SCAN": 16.0, "LAK": 16.1, "HSE06": 16.8}, {"member": "cell 5, site 146, Ga 42 (4 O and 1 H)", "note": "Its form is shallow in r²SCAN, and may ionise in a larger cell. Its form leaves a lasting rearrangement of the film. Its form lies over another that a wider search found at its site. Its form is of a sort that in HSE06 is almost never as stable as charge +1, except in Ga-rich films with no In.", "r²SCAN": 25.4, "LAK": 25.7, "HSE06": 26.3}, {"member": "cell 7, site 160, Ga 42 (3 O and 1 H)", "note": "Its form lies over another that a wider search found at its site. Its form is of a sort that in HSE06 is almost never as stable as charge +1, except in Ga-rich films with no In. Its form relaxes to another structure in HSE06.", "r²SCAN": 13.6, "LAK": 13.5, "HSE06": 14.2}, {"member": "cell 7, site 90, Ga 39 (3 O and 1 H)", "note": "Its form is shallow in r²SCAN, and may ionise in a larger cell. Its form is of a sort that in HSE06 is almost never as stable as charge +1, except in Ga-rich films with no In.", "r²SCAN": 23.3, "LAK": 23.4, "HSE06": 24.6}, {"member": "cell 8, site 126, Ga 42 (3 O and 1 H)", "note": "Its form is shallow in r²SCAN, and may ionise in a larger cell. Its form lies over another that a wider search found at its site. Its form is of a sort that in HSE06 is almost never as stable as charge +1, except in Ga-rich films with no In.", "r²SCAN": 21.5, "LAK": 21.6, "HSE06": 22.0}], "agreement": {"margin": 0.2, "all methods": {"on_each_member's_sign": {"agree": 10, "disagree": 0}, "on_each_pair's_order": {"agree": 43, "disagree": 0, "too_close_to_tell": 2}}, "LAK against r²SCAN": {"on_each_member's_sign": {"agree": 10, "disagree": 0}, "on_each_pair's_order": {"agree": 43, "disagree": 0, "too_close_to_tell": 2}, "mean_difference": 0.09, "mean_absolute_difference_as_percent_of_the_mean_size": 0.5, "mean_absolute_difference_in_changes_between_members_as_percent_of_their_mean_size": 1.9}, "HSE06 against r²SCAN": {"on_each_member's_sign": {"agree": 10, "disagree": 0}, "on_each_pair's_order": {"agree": 43, "disagree": 0, "too_close_to_tell": 2}, "mean_difference": 0.83, "mean_absolute_difference_as_percent_of_the_mean_size": 4.0, "mean_absolute_difference_in_changes_between_members_as_percent_of_their_mean_size": 5.6}}}]}